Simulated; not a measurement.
{"series": "XPS shifts: single H atoms in oxygen vacancies in amorphous In–Ga–Zn oxide (In:Ga:Zn = 3:1:2)", "what_changes": "the site", "about": "These values are gathered from the members' own records, and the series may have further members that aren't given here. A pair of members is compared in the methods that have both. The methods disagree on it if two put it in opposite orders, each by more than any stated margin, and it's otherwise too close to tell if one is within that margin. Signs are counted likewise. A percentage is null where the mean size is within the margin. Agreement between methods doesn't show that they're right.", "quantities": [{"quantity": "the change from the perfect film in the mean initial-state shift of the O within 4 Å of the defect at charge +1, in eV", "methods_and_checks": ["Plane-wave PAW DFT in VASP 6.6.1, with the potentials In_d, Ga_d_GW, Zn, O and H, at 450 eV, in a periodic amorphous cell of about 72 metal atoms, made self-consistent at the one k-point (¼, ¼, ¼). Each run begins with a rough one in PBEsol, which in a charged cell gives a BRMIX warning, as it starts from neutral atoms. Every run is a single point at a structure that r²SCAN relaxed in our DFT code, in a cell that a learned potential had quenched. A defect's structure is a minimum from a search about one site. It needn't be the lowest there, nor its charge the stable one. The cell has one defect for about 100 O, and a uniform background cancels any charge. Its O are matched to the perfect film's by the least movement, which also names any vacant site, and a distance from the defect is from the nearest of that site and its H. r²SCAN and LAK are meta-GGAs, and HSE06 is a screened hybrid. A shift is a core electron's binding energy, as XPS sees it, less its element's mean in the perfect cell. An initial-state shift has no hole, and is that of the depth of r²SCAN's 1s level, for the metals too. A shift with the hole comes from the cost in total energy of taking an electron from one atom's O 1s, In 3d, Ga 2p or Zn 2p shell and out of the cell, while the valence electrons relax, without spin, and the atoms and the other core electrons are held. That cost less the 1s level's depth is set against its mean over eight O, or two atoms of that metal, drawn at random from the perfect cell, and the difference is added to the initial-state shift. A defect's cell is aligned with the perfect one on the levels of the half of the atoms that lie furthest from the defect. The atoms described are any hydroxyl's O, the nearest metal to any H on metal and, where electrons are trapped, the nearby metal or pair of metals whose spheres gain most s electrons in r²SCAN. Beside an H, those must also match the metals that hold the electrons in our DFT code. If that leaves no O or no metal, the most changed one is added, which is that within 4 Å whose 1s level the defect moves most, up or down. In, Ga and Zn count as bonded to O within 2.65, 2.35 and 2.5 Å, and to H within 2.45, 2.2 and 2.25, and H to O within 1.3. An initial-state shift can have the wrong sign beside a defect: in our first 450 or so defects, r²SCAN's hole added 0.4 to 1.0 eV at a hydroxyl, and took 0.3 to 1.0 eV from a metal with trapped electrons, 0.2 ± 0.1 from a hydride's metal and 0.1 ± 0.2 from an O beside a vacancy. Beside a charged defect that was alone, with no free carriers, the shifts would be roughly 0.2 eV higher for each positive charge and lower for each negative one, which can be 100% of them, and that isn't added. The few drawn atoms leave the zero of the shifts with a hole unsure by about 0.04 eV, or 8% of a shift of 0.5 eV. In five defects' cells, a cutoff of 600 eV or four k-points moved r²SCAN's shifts by at most 0.01 eV, or 2% of their mean size. Between gases, such shifts were within about 5% of those of PySCF with all electrons, though each metal had only two or three gases. No larger cell was tried, and no second code has repeated a film. Against hydroxyls' measured O 1s shifts in eight crystalline hydroxides and oxyhydroxides, r²SCAN's were 14% (0.16 eV) off on average, mostly too small, which passes our bar of 25%. LAK's and HSE06's were 12% off. In amorphous InGaZnO₄, ZnGa₂O₄ and ZnAl₂O₄, seven separations of O 1s from a metal's line, less the same in that metal's own oxide, were 92% (0.23 eV) off in r²SCAN, which misses that bar, though the sources themselves scatter by 0.1 to 0.3 eV. The shifts of metal–metal bonds in GaSe and InSe had the right sign and were 33% too small, but are too few for a test. No shift at a vacancy or a hydride was checked."], "members": [{"member": "cell 1, site 120", "r²SCAN": 0.05}, {"member": "cell 1, site 154", "r²SCAN": 0.04}, {"member": "cell 1, site 99", "r²SCAN": 0.1}, {"member": "cell 2, site 143", "note": "Its form leaves a lasting rearrangement of the film.", "r²SCAN": 0.07}, {"member": "cell 2, site 145", "r²SCAN": 0.07}, {"member": "cell 2, site 148", "r²SCAN": -0.04}, {"member": "cell 3, site 132", "r²SCAN": -0.04}, {"member": "cell 3, site 135", "r²SCAN": 0.13}, {"member": "cell 3, site 82"}, {"member": "cell 4, site 103", "r²SCAN": 0.18}, {"member": "cell 4, site 139", "note": "Its form leaves a lasting rearrangement of the film.", "r²SCAN": 0.12}, {"member": "cell 4, site 73", "r²SCAN": -0.2}, {"member": "cell 5, site 79", "r²SCAN": 0.16}, {"member": "cell 5, site 82", "note": "Its form lies over another that a wider search found at its site.", "r²SCAN": -0.02}, {"member": "cell 5, site 86", "note": "Its form leaves a lasting rearrangement of the film. Its form relaxes to another structure in HSE06.", "r²SCAN": 0.09}, {"member": "cell 6, site 148"}, {"member": "cell 6, site 90", "r²SCAN": -0.07}, {"member": "cell 6, site 94"}, {"member": "cell 7, site 103", "r²SCAN": 0.18}, {"member": "cell 7, site 112", "r²SCAN": 0.09}, {"member": "cell 7, site 147", "r²SCAN": 0.07}]}, {"quantity": "the change from the perfect film in the number of the cell's O with an initial-state shift of over +0.8 eV at charge +1", "methods_and_checks": ["Plane-wave PAW DFT in VASP 6.6.1, with the potentials In_d, Ga_d_GW, Zn, O and H, at 450 eV, in a periodic amorphous cell of about 72 metal atoms, made self-consistent at the one k-point (¼, ¼, ¼). Each run begins with a rough one in PBEsol, which in a charged cell gives a BRMIX warning, as it starts from neutral atoms. Every run is a single point at a structure that r²SCAN relaxed in our DFT code, in a cell that a learned potential had quenched. A defect's structure is a minimum from a search about one site. It needn't be the lowest there, nor its charge the stable one. The cell has one defect for about 100 O, and a uniform background cancels any charge. Its O are matched to the perfect film's by the least movement, which also names any vacant site, and a distance from the defect is from the nearest of that site and its H. r²SCAN and LAK are meta-GGAs, and HSE06 is a screened hybrid. A shift is a core electron's binding energy, as XPS sees it, less its element's mean in the perfect cell. An initial-state shift has no hole, and is that of the depth of r²SCAN's 1s level, for the metals too. A shift with the hole comes from the cost in total energy of taking an electron from one atom's O 1s, In 3d, Ga 2p or Zn 2p shell and out of the cell, while the valence electrons relax, without spin, and the atoms and the other core electrons are held. That cost less the 1s level's depth is set against its mean over eight O, or two atoms of that metal, drawn at random from the perfect cell, and the difference is added to the initial-state shift. A defect's cell is aligned with the perfect one on the levels of the half of the atoms that lie furthest from the defect. The atoms described are any hydroxyl's O, the nearest metal to any H on metal and, where electrons are trapped, the nearby metal or pair of metals whose spheres gain most s electrons in r²SCAN. Beside an H, those must also match the metals that hold the electrons in our DFT code. If that leaves no O or no metal, the most changed one is added, which is that within 4 Å whose 1s level the defect moves most, up or down. In, Ga and Zn count as bonded to O within 2.65, 2.35 and 2.5 Å, and to H within 2.45, 2.2 and 2.25, and H to O within 1.3. An initial-state shift can have the wrong sign beside a defect: in our first 450 or so defects, r²SCAN's hole added 0.4 to 1.0 eV at a hydroxyl, and took 0.3 to 1.0 eV from a metal with trapped electrons, 0.2 ± 0.1 from a hydride's metal and 0.1 ± 0.2 from an O beside a vacancy. Beside a charged defect that was alone, with no free carriers, the shifts would be roughly 0.2 eV higher for each positive charge and lower for each negative one, which can be 100% of them, and that isn't added. The few drawn atoms leave the zero of the shifts with a hole unsure by about 0.04 eV, or 8% of a shift of 0.5 eV. In five defects' cells, a cutoff of 600 eV or four k-points moved r²SCAN's shifts by at most 0.01 eV, or 2% of their mean size. Between gases, such shifts were within about 5% of those of PySCF with all electrons, though each metal had only two or three gases. No larger cell was tried, and no second code has repeated a film. Against hydroxyls' measured O 1s shifts in eight crystalline hydroxides and oxyhydroxides, r²SCAN's were 14% (0.16 eV) off on average, mostly too small, which passes our bar of 25%. LAK's and HSE06's were 12% off. In amorphous InGaZnO₄, ZnGa₂O₄ and ZnAl₂O₄, seven separations of O 1s from a metal's line, less the same in that metal's own oxide, were 92% (0.23 eV) off in r²SCAN, which misses that bar, though the sources themselves scatter by 0.1 to 0.3 eV. The shifts of metal–metal bonds in GaSe and InSe had the right sign and were 33% too small, but are too few for a test. No shift at a vacancy or a hydride was checked."], "members": [{"member": "cell 1, site 120", "r²SCAN": -1.0}, {"member": "cell 1, site 154", "r²SCAN": 0.0}, {"member": "cell 1, site 99", "r²SCAN": 0.0}, {"member": "cell 2, site 143", "note": "Its form leaves a lasting rearrangement of the film.", "r²SCAN": 0.0}, {"member": "cell 2, site 145", "r²SCAN": 0.0}, {"member": "cell 2, site 148", "r²SCAN": 0.0}, {"member": "cell 3, site 132", "r²SCAN": -1.0}, {"member": "cell 3, site 135", "r²SCAN": 0.0}, {"member": "cell 3, site 82", "r²SCAN": 2.0}, {"member": "cell 4, site 103", "r²SCAN": -1.0}, {"member": "cell 4, site 139", "note": "Its form leaves a lasting rearrangement of the film.", "r²SCAN": -2.0}, {"member": "cell 4, site 73", "r²SCAN": -1.0}, {"member": "cell 5, site 79", "r²SCAN": 0.0}, {"member": "cell 5, site 82", "note": "Its form lies over another that a wider search found at its site.", "r²SCAN": 1.0}, {"member": "cell 5, site 86", "note": "Its form leaves a lasting rearrangement of the film. Its form relaxes to another structure in HSE06.", "r²SCAN": 2.0}, {"member": "cell 6, site 148", "r²SCAN": 2.0}, {"member": "cell 6, site 90", "r²SCAN": -1.0}, {"member": "cell 6, site 94", "r²SCAN": 2.0}, {"member": "cell 7, site 103", "r²SCAN": 1.0}, {"member": "cell 7, site 112", "r²SCAN": 0.0}, {"member": "cell 7, site 147", "r²SCAN": 0.0}]}, {"quantity": "the O 1s shift of the most changed O within 4 Å at charge +1, with the hole, in eV", "methods_and_checks": ["Plane-wave PAW DFT in VASP 6.6.1, with the potentials In_d, Ga_d_GW, Zn, O and H, at 450 eV, in a periodic amorphous cell of about 72 metal atoms, made self-consistent at the one k-point (¼, ¼, ¼). Each run begins with a rough one in PBEsol, which in a charged cell gives a BRMIX warning, as it starts from neutral atoms. Every run is a single point at a structure that r²SCAN relaxed in our DFT code, in a cell that a learned potential had quenched. A defect's structure is a minimum from a search about one site. It needn't be the lowest there, nor its charge the stable one. The cell has one defect for about 100 O, and a uniform background cancels any charge. Its O are matched to the perfect film's by the least movement, which also names any vacant site, and a distance from the defect is from the nearest of that site and its H. r²SCAN and LAK are meta-GGAs, and HSE06 is a screened hybrid. A shift is a core electron's binding energy, as XPS sees it, less its element's mean in the perfect cell. An initial-state shift has no hole, and is that of the depth of r²SCAN's 1s level, for the metals too. A shift with the hole comes from the cost in total energy of taking an electron from one atom's O 1s, In 3d, Ga 2p or Zn 2p shell and out of the cell, while the valence electrons relax, without spin, and the atoms and the other core electrons are held. That cost less the 1s level's depth is set against its mean over eight O, or two atoms of that metal, drawn at random from the perfect cell, and the difference is added to the initial-state shift. A defect's cell is aligned with the perfect one on the levels of the half of the atoms that lie furthest from the defect. The atoms described are any hydroxyl's O, the nearest metal to any H on metal and, where electrons are trapped, the nearby metal or pair of metals whose spheres gain most s electrons in r²SCAN. Beside an H, those must also match the metals that hold the electrons in our DFT code. If that leaves no O or no metal, the most changed one is added, which is that within 4 Å whose 1s level the defect moves most, up or down. In, Ga and Zn count as bonded to O within 2.65, 2.35 and 2.5 Å, and to H within 2.45, 2.2 and 2.25, and H to O within 1.3. An initial-state shift can have the wrong sign beside a defect: in our first 450 or so defects, r²SCAN's hole added 0.4 to 1.0 eV at a hydroxyl, and took 0.3 to 1.0 eV from a metal with trapped electrons, 0.2 ± 0.1 from a hydride's metal and 0.1 ± 0.2 from an O beside a vacancy. Beside a charged defect that was alone, with no free carriers, the shifts would be roughly 0.2 eV higher for each positive charge and lower for each negative one, which can be 100% of them, and that isn't added. The few drawn atoms leave the zero of the shifts with a hole unsure by about 0.04 eV, or 8% of a shift of 0.5 eV. In five defects' cells, a cutoff of 600 eV or four k-points moved r²SCAN's shifts by at most 0.01 eV, or 2% of their mean size. Between gases, such shifts were within about 5% of those of PySCF with all electrons, though each metal had only two or three gases. No larger cell was tried, and no second code has repeated a film. Against hydroxyls' measured O 1s shifts in eight crystalline hydroxides and oxyhydroxides, r²SCAN's were 14% (0.16 eV) off on average, mostly too small, which passes our bar of 25%. LAK's and HSE06's were 12% off. In amorphous InGaZnO₄, ZnGa₂O₄ and ZnAl₂O₄, seven separations of O 1s from a metal's line, less the same in that metal's own oxide, were 92% (0.23 eV) off in r²SCAN, which misses that bar, though the sources themselves scatter by 0.1 to 0.3 eV. The shifts of metal–metal bonds in GaSe and InSe had the right sign and were 33% too small, but are too few for a test. No shift at a vacancy or a hydride was checked."], "members": [{"member": "cell 1, site 120, O 138 (In2Zn2)", "r²SCAN": -0.13, "LAK": -0.14}, {"member": "cell 1, site 154, O 96 (In2Ga)", "r²SCAN": 0.31, "LAK": 0.35, "HSE06": 0.32}, {"member": "cell 1, site 99, O 110 (In2Zn)", "r²SCAN": -0.49, "LAK": -0.49, "HSE06": -0.53}, {"member": "cell 2, site 143, O 117 (In2GaZn)", "note": "Its form leaves a lasting rearrangement of the film.", "r²SCAN": 0.37, "LAK": 0.38, "HSE06": 0.38}, {"member": "cell 2, site 145, O 146 (In2Zn)", "r²SCAN": -0.47, "LAK": -0.46, "HSE06": -0.47}, {"member": "cell 2, site 148, O 160 (In3Zn)", "r²SCAN": -0.41, "LAK": -0.43, "HSE06": -0.41}, {"member": "cell 3, site 132, O 81 (In2Zn)", "r²SCAN": -0.61, "LAK": -0.6, "HSE06": -0.65}, {"member": "cell 3, site 135, O 124 (In3)", "HSE06": -0.2}, {"member": "cell 3, site 82, O 83 (In3Ga)", "r²SCAN": 0.71, "LAK": 0.75, "HSE06": 0.75}, {"member": "cell 4, site 103, O 146 (InGaZn)", "r²SCAN": 0.07, "LAK": 0.07, "HSE06": 0.06}, {"member": "cell 4, site 139, O 158 (Ga2Zn2)", "note": "Its form leaves a lasting rearrangement of the film.", "r²SCAN": 0.46, "LAK": 0.45, "HSE06": 0.47}, {"r²SCAN": 0.19, "LAK": 0.2, "HSE06": 0.18}, {"member": "cell 5, site 79, O 159 (In2Zn2)", "r²SCAN": -0.06, "LAK": -0.08, "HSE06": -0.06}, {"note": "Its form lies over another that a wider search found at its site."}, {"member": "cell 5, site 86, O 105 (In2Ga)", "note": "Its form leaves a lasting rearrangement of the film. Its form relaxes to another structure in HSE06.", "r²SCAN": -0.18, "LAK": -0.16, "HSE06": -0.18}, {"member": "cell 6, site 148, O 83 (InGaZn2)", "r²SCAN": 0.59, "LAK": 0.59, "HSE06": 0.59}, {"member": "cell 6, site 90, O 117 (InGaZn2)", "r²SCAN": 0.16, "LAK": 0.16, "HSE06": 0.16}, {"member": "cell 6, site 94, O 75 (In3Ga)", "r²SCAN": 0.4, "LAK": 0.44, "HSE06": 0.4}, {"member": "cell 7, site 103, O 87 (In3Zn)", "r²SCAN": 0.14, "LAK": 0.14}, {"r²SCAN": 0.17, "LAK": 0.18, "HSE06": 0.17}, {"member": "cell 7, site 147, O 115 (In4)", "r²SCAN": -0.04, "LAK": -0.02, "HSE06": -0.01}]}, {"quantity": "the Zn 2p shift of the nearest metal to an H on metal at charge +1, with the hole, in eV", "methods_and_checks": ["Plane-wave PAW DFT in VASP 6.6.1, with the potentials In_d, Ga_d_GW, Zn, O and H, at 450 eV, in a periodic amorphous cell of about 72 metal atoms, made self-consistent at the one k-point (¼, ¼, ¼). Each run begins with a rough one in PBEsol, which in a charged cell gives a BRMIX warning, as it starts from neutral atoms. Every run is a single point at a structure that r²SCAN relaxed in our DFT code, in a cell that a learned potential had quenched. A defect's structure is a minimum from a search about one site. It needn't be the lowest there, nor its charge the stable one. The cell has one defect for about 100 O, and a uniform background cancels any charge. Its O are matched to the perfect film's by the least movement, which also names any vacant site, and a distance from the defect is from the nearest of that site and its H. r²SCAN and LAK are meta-GGAs, and HSE06 is a screened hybrid. A shift is a core electron's binding energy, as XPS sees it, less its element's mean in the perfect cell. An initial-state shift has no hole, and is that of the depth of r²SCAN's 1s level, for the metals too. A shift with the hole comes from the cost in total energy of taking an electron from one atom's O 1s, In 3d, Ga 2p or Zn 2p shell and out of the cell, while the valence electrons relax, without spin, and the atoms and the other core electrons are held. That cost less the 1s level's depth is set against its mean over eight O, or two atoms of that metal, drawn at random from the perfect cell, and the difference is added to the initial-state shift. A defect's cell is aligned with the perfect one on the levels of the half of the atoms that lie furthest from the defect. The atoms described are any hydroxyl's O, the nearest metal to any H on metal and, where electrons are trapped, the nearby metal or pair of metals whose spheres gain most s electrons in r²SCAN. Beside an H, those must also match the metals that hold the electrons in our DFT code. If that leaves no O or no metal, the most changed one is added, which is that within 4 Å whose 1s level the defect moves most, up or down. In, Ga and Zn count as bonded to O within 2.65, 2.35 and 2.5 Å, and to H within 2.45, 2.2 and 2.25, and H to O within 1.3. An initial-state shift can have the wrong sign beside a defect: in our first 450 or so defects, r²SCAN's hole added 0.4 to 1.0 eV at a hydroxyl, and took 0.3 to 1.0 eV from a metal with trapped electrons, 0.2 ± 0.1 from a hydride's metal and 0.1 ± 0.2 from an O beside a vacancy. Beside a charged defect that was alone, with no free carriers, the shifts would be roughly 0.2 eV higher for each positive charge and lower for each negative one, which can be 100% of them, and that isn't added. The few drawn atoms leave the zero of the shifts with a hole unsure by about 0.04 eV, or 8% of a shift of 0.5 eV. In five defects' cells, a cutoff of 600 eV or four k-points moved r²SCAN's shifts by at most 0.01 eV, or 2% of their mean size. Between gases, such shifts were within about 5% of those of PySCF with all electrons, though each metal had only two or three gases. No larger cell was tried, and no second code has repeated a film. Against hydroxyls' measured O 1s shifts in eight crystalline hydroxides and oxyhydroxides, r²SCAN's were 14% (0.16 eV) off on average, mostly too small, which passes our bar of 25%. LAK's and HSE06's were 12% off. In amorphous InGaZnO₄, ZnGa₂O₄ and ZnAl₂O₄, seven separations of O 1s from a metal's line, less the same in that metal's own oxide, were 92% (0.23 eV) off in r²SCAN, which misses that bar, though the sources themselves scatter by 0.1 to 0.3 eV. The shifts of metal–metal bonds in GaSe and InSe had the right sign and were 33% too small, but are too few for a test. No shift at a vacancy or a hydride was checked."], "members": [{"member": "cell 1, site 120, Zn 51 (5 O and 1 H)", "r²SCAN": 0.3, "LAK": 0.33, "HSE06": 0.29}, {"member": "cell 1, site 154, Zn 68 (3 O and 1 H)", "LAK": 0.18, "HSE06": 0.21}, {"member": "cell 1, site 99, Zn 61 (3 O and 1 H)", "r²SCAN": 0.16, "LAK": 0.17}, {"member": "cell 2, site 143, Zn 71 (3 O and 1 H)", "note": "Its form leaves a lasting rearrangement of the film.", "r²SCAN": 0.38, "LAK": 0.4, "HSE06": 0.4}, {"member": "cell 2, site 148, Zn 61 (4 O and 1 H)", "r²SCAN": 0.0, "LAK": 0.01, "HSE06": -0.02}, {"member": "cell 3, site 132, Zn 62 (3 O and 1 H)", "r²SCAN": 0.2, "LAK": 0.18, "HSE06": 0.19}, {"member": "cell 4, site 103, Zn 70 (3 O and 1 H)", "r²SCAN": 0.49, "LAK": 0.49, "HSE06": 0.52}, {"member": "cell 6, site 148, Zn 58 (3 O and 1 H)", "r²SCAN": 0.4, "LAK": 0.42, "HSE06": 0.42}, {"member": "cell 6, site 94, Zn 69 (3 O and 1 H)", "r²SCAN": 0.55, "LAK": 0.58, "HSE06": 0.54}]}, {"quantity": "the change from the perfect film in the mean initial-state shift of the O within 4 Å of the defect at charge −1 (with two electrons trapped on metals), in eV", "methods_and_checks": ["Plane-wave PAW DFT in VASP 6.6.1, with the potentials In_d, Ga_d_GW, Zn, O and H, at 450 eV, in a periodic amorphous cell of about 72 metal atoms, made self-consistent at the one k-point (¼, ¼, ¼). Each run begins with a rough one in PBEsol, which in a charged cell gives a BRMIX warning, as it starts from neutral atoms. Every run is a single point at a structure that r²SCAN relaxed in our DFT code, in a cell that a learned potential had quenched. A defect's structure is a minimum from a search about one site. It needn't be the lowest there, nor its charge the stable one. The cell has one defect for about 100 O, and a uniform background cancels any charge. Its O are matched to the perfect film's by the least movement, which also names any vacant site, and a distance from the defect is from the nearest of that site and its H. r²SCAN and LAK are meta-GGAs, and HSE06 is a screened hybrid. A shift is a core electron's binding energy, as XPS sees it, less its element's mean in the perfect cell. An initial-state shift has no hole, and is that of the depth of r²SCAN's 1s level, for the metals too. A shift with the hole comes from the cost in total energy of taking an electron from one atom's O 1s, In 3d, Ga 2p or Zn 2p shell and out of the cell, while the valence electrons relax, without spin, and the atoms and the other core electrons are held. That cost less the 1s level's depth is set against its mean over eight O, or two atoms of that metal, drawn at random from the perfect cell, and the difference is added to the initial-state shift. A defect's cell is aligned with the perfect one on the levels of the half of the atoms that lie furthest from the defect. The atoms described are any hydroxyl's O, the nearest metal to any H on metal and, where electrons are trapped, the nearby metal or pair of metals whose spheres gain most s electrons in r²SCAN. Beside an H, those must also match the metals that hold the electrons in our DFT code. If that leaves no O or no metal, the most changed one is added, which is that within 4 Å whose 1s level the defect moves most, up or down. In, Ga and Zn count as bonded to O within 2.65, 2.35 and 2.5 Å, and to H within 2.45, 2.2 and 2.25, and H to O within 1.3. An initial-state shift can have the wrong sign beside a defect: in our first 450 or so defects, r²SCAN's hole added 0.4 to 1.0 eV at a hydroxyl, and took 0.3 to 1.0 eV from a metal with trapped electrons, 0.2 ± 0.1 from a hydride's metal and 0.1 ± 0.2 from an O beside a vacancy. Beside a charged defect that was alone, with no free carriers, the shifts would be roughly 0.2 eV higher for each positive charge and lower for each negative one, which can be 100% of them, and that isn't added. The few drawn atoms leave the zero of the shifts with a hole unsure by about 0.04 eV, or 8% of a shift of 0.5 eV. In five defects' cells, a cutoff of 600 eV or four k-points moved r²SCAN's shifts by at most 0.01 eV, or 2% of their mean size. Between gases, such shifts were within about 5% of those of PySCF with all electrons, though each metal had only two or three gases. No larger cell was tried, and no second code has repeated a film. Against hydroxyls' measured O 1s shifts in eight crystalline hydroxides and oxyhydroxides, r²SCAN's were 14% (0.16 eV) off on average, mostly too small, which passes our bar of 25%. LAK's and HSE06's were 12% off. In amorphous InGaZnO₄, ZnGa₂O₄ and ZnAl₂O₄, seven separations of O 1s from a metal's line, less the same in that metal's own oxide, were 92% (0.23 eV) off in r²SCAN, which misses that bar, though the sources themselves scatter by 0.1 to 0.3 eV. The shifts of metal–metal bonds in GaSe and InSe had the right sign and were 33% too small, but are too few for a test. No shift at a vacancy or a hydride was checked."], "members": [{"member": "cell 1, site 154", "note": "Its form is shallow in r²SCAN, and may ionise in a larger cell. Its form lies over another that a wider search found at its site. Its form is of a sort that in HSE06 is almost never as stable as charge +1, except in Ga-rich films with no In.", "r²SCAN": 0.02}, {"member": "cell 1, site 154, from a later search", "note": "Its form is shallow in r²SCAN, and may ionise in a larger cell. Its form lies over another that a wider search found at its site. Its form is of a sort that in HSE06 is almost never as stable as charge +1, except in Ga-rich films with no In.", "r²SCAN": -0.09}, {"member": "cell 2, site 143", "note": "Its form is shallow in r²SCAN, and may ionise in a larger cell. Its form lies over another that a wider search found at its site. Its form is of a sort that in HSE06 is almost never as stable as charge +1, except in Ga-rich films with no In.", "r²SCAN": -0.1}, {"member": "cell 2, site 145", "note": "Its form is of a sort that in HSE06 is almost never as stable as charge +1, except in Ga-rich films with no In.", "r²SCAN": -0.06}, {"member": "cell 2, site 148", "note": "Its form lies over another that a wider search found at its site. Its form is of a sort that in HSE06 is almost never as stable as charge +1, except in Ga-rich films with no In.", "r²SCAN": -0.05}, {"member": "cell 3, site 132", "note": "Its form lies over another that a wider search found at its site. Its form is of a sort that in HSE06 is almost never as stable as charge +1, except in Ga-rich films with no In.", "r²SCAN": -0.14}, {"member": "cell 3, site 135", "note": "Its form is shallow in r²SCAN, and may ionise in a larger cell. Its form is of a sort that in HSE06 is almost never as stable as charge +1, except in Ga-rich films with no In."}, {"member": "cell 3, site 82", "note": "Its form lies over another that a wider search found at its site. Its form is of a sort that in HSE06 is almost never as stable as charge +1, except in Ga-rich films with no In.", "r²SCAN": -0.08}, {"member": "cell 4, site 103", "note": "Its form is shallow in r²SCAN, and may ionise in a larger cell. Its form lies over another that a wider search found at its site. Its form is of a sort that in HSE06 is almost never as stable as charge +1, except in Ga-rich films with no In.", "r²SCAN": 0.02}, {"member": "cell 4, site 139", "note": "Its form is shallow in r²SCAN, and may ionise in a larger cell. Its form is of a sort that in HSE06 is almost never as stable as charge +1, except in Ga-rich films with no In.", "r²SCAN": -0.16}, {"member": "cell 4, site 73", "note": "Its form is shallow in r²SCAN, and may ionise in a larger cell. Its form lies over another that a wider search found at its site. Its form is of a sort that in HSE06 is almost never as stable as charge +1, except in Ga-rich films with no In.", "r²SCAN": 0.12}, {"member": "cell 4, site 73, from a later search", "note": "Its form lies over another that a wider search found at its site. Its form is of a sort that in HSE06 is almost never as stable as charge +1, except in Ga-rich films with no In.", "r²SCAN": 0.01}, {"member": "cell 5, site 79", "note": "Its form is shallow in r²SCAN, and may ionise in a larger cell. Its form lies over another that a wider search found at its site. Its form is of a sort that in HSE06 is almost never as stable as charge +1, except in Ga-rich films with no In.", "r²SCAN": 0.04}, {"member": "cell 5, site 82", "note": "Its form is shallow in r²SCAN, and may ionise in a larger cell. Its form leaves a lasting rearrangement of the film. Its form lies over another that a wider search found at its site. Its form is of a sort that in HSE06 is almost never as stable as charge +1, except in Ga-rich films with no In.", "r²SCAN": 0.02}, {"member": "cell 5, site 82, from a later search", "note": "Its form is shallow in r²SCAN, and may ionise in a larger cell. Its form lies over another that a wider search found at its site. Its form is of a sort that in HSE06 is almost never as stable as charge +1, except in Ga-rich films with no In. Its form relaxes to another structure in HSE06.", "r²SCAN": -0.03}, {"member": "cell 5, site 86", "note": "Its form is of a sort that in HSE06 is almost never as stable as charge +1, except in Ga-rich films with no In.", "r²SCAN": -0.14}, {"member": "cell 6, site 148", "note": "Its form is shallow in r²SCAN, and may ionise in a larger cell. Its form lies over another that a wider search found at its site. Its form is of a sort that in HSE06 is almost never as stable as charge +1, except in Ga-rich films with no In.", "r²SCAN": -0.1}, {"member": "cell 6, site 148, from a later search", "note": "Its form is shallow in r²SCAN, and may ionise in a larger cell. Its form is of a sort that in HSE06 is almost never as stable as charge +1, except in Ga-rich films with no In.", "r²SCAN": -0.1}, {"member": "cell 6, site 90", "note": "Its form is shallow in r²SCAN, and may ionise in a larger cell. Its form leaves a lasting rearrangement of the film. Its form is of a sort that in HSE06 is almost never as stable as charge +1, except in Ga-rich films with no In.", "r²SCAN": 0.02}, {"member": "cell 7, site 112", "note": "Its form is shallow in r²SCAN, and may ionise in a larger cell. Its form lies over another that a wider search found at its site. Its form is of a sort that in HSE06 is almost never as stable as charge +1, except in Ga-rich films with no In."}, {"note": "Its form is shallow in r²SCAN, and may ionise in a larger cell. Its form lies over another that a wider search found at its site. Its form is of a sort that in HSE06 is almost never as stable as charge +1, except in Ga-rich films with no In. Its form relaxes to another structure in HSE06.", "r²SCAN": -0.06}, {"member": "cell 7, site 147", "note": "Its form is shallow in r²SCAN, and may ionise in a larger cell. Its form is of a sort that in HSE06 is almost never as stable as charge +1, except in Ga-rich films with no In.", "r²SCAN": -0.06}]}, {"quantity": "the change from the perfect film in the number of the cell's O with an initial-state shift of over +0.8 eV at charge −1 (with two electrons trapped on metals)", "methods_and_checks": ["Plane-wave PAW DFT in VASP 6.6.1, with the potentials In_d, Ga_d_GW, Zn, O and H, at 450 eV, in a periodic amorphous cell of about 72 metal atoms, made self-consistent at the one k-point (¼, ¼, ¼). Each run begins with a rough one in PBEsol, which in a charged cell gives a BRMIX warning, as it starts from neutral atoms. Every run is a single point at a structure that r²SCAN relaxed in our DFT code, in a cell that a learned potential had quenched. A defect's structure is a minimum from a search about one site. It needn't be the lowest there, nor its charge the stable one. The cell has one defect for about 100 O, and a uniform background cancels any charge. Its O are matched to the perfect film's by the least movement, which also names any vacant site, and a distance from the defect is from the nearest of that site and its H. r²SCAN and LAK are meta-GGAs, and HSE06 is a screened hybrid. A shift is a core electron's binding energy, as XPS sees it, less its element's mean in the perfect cell. An initial-state shift has no hole, and is that of the depth of r²SCAN's 1s level, for the metals too. A shift with the hole comes from the cost in total energy of taking an electron from one atom's O 1s, In 3d, Ga 2p or Zn 2p shell and out of the cell, while the valence electrons relax, without spin, and the atoms and the other core electrons are held. That cost less the 1s level's depth is set against its mean over eight O, or two atoms of that metal, drawn at random from the perfect cell, and the difference is added to the initial-state shift. A defect's cell is aligned with the perfect one on the levels of the half of the atoms that lie furthest from the defect. The atoms described are any hydroxyl's O, the nearest metal to any H on metal and, where electrons are trapped, the nearby metal or pair of metals whose spheres gain most s electrons in r²SCAN. Beside an H, those must also match the metals that hold the electrons in our DFT code. If that leaves no O or no metal, the most changed one is added, which is that within 4 Å whose 1s level the defect moves most, up or down. In, Ga and Zn count as bonded to O within 2.65, 2.35 and 2.5 Å, and to H within 2.45, 2.2 and 2.25, and H to O within 1.3. An initial-state shift can have the wrong sign beside a defect: in our first 450 or so defects, r²SCAN's hole added 0.4 to 1.0 eV at a hydroxyl, and took 0.3 to 1.0 eV from a metal with trapped electrons, 0.2 ± 0.1 from a hydride's metal and 0.1 ± 0.2 from an O beside a vacancy. Beside a charged defect that was alone, with no free carriers, the shifts would be roughly 0.2 eV higher for each positive charge and lower for each negative one, which can be 100% of them, and that isn't added. The few drawn atoms leave the zero of the shifts with a hole unsure by about 0.04 eV, or 8% of a shift of 0.5 eV. In five defects' cells, a cutoff of 600 eV or four k-points moved r²SCAN's shifts by at most 0.01 eV, or 2% of their mean size. Between gases, such shifts were within about 5% of those of PySCF with all electrons, though each metal had only two or three gases. No larger cell was tried, and no second code has repeated a film. Against hydroxyls' measured O 1s shifts in eight crystalline hydroxides and oxyhydroxides, r²SCAN's were 14% (0.16 eV) off on average, mostly too small, which passes our bar of 25%. LAK's and HSE06's were 12% off. In amorphous InGaZnO₄, ZnGa₂O₄ and ZnAl₂O₄, seven separations of O 1s from a metal's line, less the same in that metal's own oxide, were 92% (0.23 eV) off in r²SCAN, which misses that bar, though the sources themselves scatter by 0.1 to 0.3 eV. The shifts of metal–metal bonds in GaSe and InSe had the right sign and were 33% too small, but are too few for a test. No shift at a vacancy or a hydride was checked."], "members": [{"member": "cell 1, site 154", "note": "Its form is shallow in r²SCAN, and may ionise in a larger cell. Its form lies over another that a wider search found at its site. Its form is of a sort that in HSE06 is almost never as stable as charge +1, except in Ga-rich films with no In.", "r²SCAN": 1.0}, {"member": "cell 1, site 154, from a later search", "note": "Its form is shallow in r²SCAN, and may ionise in a larger cell. Its form lies over another that a wider search found at its site. Its form is of a sort that in HSE06 is almost never as stable as charge +1, except in Ga-rich films with no In.", "r²SCAN": 0.0}, {"member": "cell 2, site 143", "note": "Its form is shallow in r²SCAN, and may ionise in a larger cell. Its form lies over another that a wider search found at its site. Its form is of a sort that in HSE06 is almost never as stable as charge +1, except in Ga-rich films with no In.", "r²SCAN": 0.0}, {"member": "cell 2, site 145", "note": "Its form is of a sort that in HSE06 is almost never as stable as charge +1, except in Ga-rich films with no In.", "r²SCAN": 0.0}, {"member": "cell 2, site 148", "note": "Its form lies over another that a wider search found at its site. Its form is of a sort that in HSE06 is almost never as stable as charge +1, except in Ga-rich films with no In.", "r²SCAN": 0.0}, {"member": "cell 3, site 132", "note": "Its form lies over another that a wider search found at its site. Its form is of a sort that in HSE06 is almost never as stable as charge +1, except in Ga-rich films with no In.", "r²SCAN": 0.0}, {"member": "cell 3, site 135", "note": "Its form is shallow in r²SCAN, and may ionise in a larger cell. Its form is of a sort that in HSE06 is almost never as stable as charge +1, except in Ga-rich films with no In.", "r²SCAN": -2.0}, {"member": "cell 3, site 82", "note": "Its form lies over another that a wider search found at its site. Its form is of a sort that in HSE06 is almost never as stable as charge +1, except in Ga-rich films with no In.", "r²SCAN": -1.0}, {"member": "cell 4, site 103", "note": "Its form is shallow in r²SCAN, and may ionise in a larger cell. Its form lies over another that a wider search found at its site. Its form is of a sort that in HSE06 is almost never as stable as charge +1, except in Ga-rich films with no In.", "r²SCAN": 0.0}, {"member": "cell 4, site 139", "note": "Its form is shallow in r²SCAN, and may ionise in a larger cell. Its form is of a sort that in HSE06 is almost never as stable as charge +1, except in Ga-rich films with no In.", "r²SCAN": 0.0}, {"member": "cell 4, site 73", "note": "Its form is shallow in r²SCAN, and may ionise in a larger cell. Its form lies over another that a wider search found at its site. Its form is of a sort that in HSE06 is almost never as stable as charge +1, except in Ga-rich films with no In.", "r²SCAN": 1.0}, {"member": "cell 4, site 73, from a later search", "note": "Its form lies over another that a wider search found at its site. Its form is of a sort that in HSE06 is almost never as stable as charge +1, except in Ga-rich films with no In.", "r²SCAN": 0.0}, {"member": "cell 5, site 79", "note": "Its form is shallow in r²SCAN, and may ionise in a larger cell. Its form lies over another that a wider search found at its site. Its form is of a sort that in HSE06 is almost never as stable as charge +1, except in Ga-rich films with no In.", "r²SCAN": 0.0}, {"member": "cell 5, site 82", "note": "Its form is shallow in r²SCAN, and may ionise in a larger cell. Its form leaves a lasting rearrangement of the film. Its form lies over another that a wider search found at its site. Its form is of a sort that in HSE06 is almost never as stable as charge +1, except in Ga-rich films with no In.", "r²SCAN": 1.0}, {"member": "cell 5, site 82, from a later search", "note": "Its form is shallow in r²SCAN, and may ionise in a larger cell. Its form lies over another that a wider search found at its site. Its form is of a sort that in HSE06 is almost never as stable as charge +1, except in Ga-rich films with no In. Its form relaxes to another structure in HSE06.", "r²SCAN": 0.0}, {"member": "cell 5, site 86", "note": "Its form is of a sort that in HSE06 is almost never as stable as charge +1, except in Ga-rich films with no In.", "r²SCAN": 0.0}, {"member": "cell 6, site 148", "note": "Its form is shallow in r²SCAN, and may ionise in a larger cell. Its form lies over another that a wider search found at its site. Its form is of a sort that in HSE06 is almost never as stable as charge +1, except in Ga-rich films with no In.", "r²SCAN": -1.0}, {"member": "cell 6, site 148, from a later search", "note": "Its form is shallow in r²SCAN, and may ionise in a larger cell. Its form is of a sort that in HSE06 is almost never as stable as charge +1, except in Ga-rich films with no In.", "r²SCAN": -1.0}, {"member": "cell 6, site 90", "note": "Its form is shallow in r²SCAN, and may ionise in a larger cell. Its form leaves a lasting rearrangement of the film. Its form is of a sort that in HSE06 is almost never as stable as charge +1, except in Ga-rich films with no In.", "r²SCAN": 0.0}, {"member": "cell 7, site 112", "note": "Its form is shallow in r²SCAN, and may ionise in a larger cell. Its form lies over another that a wider search found at its site. Its form is of a sort that in HSE06 is almost never as stable as charge +1, except in Ga-rich films with no In.", "r²SCAN": 0.0}, {"note": "Its form is shallow in r²SCAN, and may ionise in a larger cell. Its form lies over another that a wider search found at its site. Its form is of a sort that in HSE06 is almost never as stable as charge +1, except in Ga-rich films with no In. Its form relaxes to another structure in HSE06.", "r²SCAN": 0.0}, {"member": "cell 7, site 147", "note": "Its form is shallow in r²SCAN, and may ionise in a larger cell. Its form is of a sort that in HSE06 is almost never as stable as charge +1, except in Ga-rich films with no In.", "r²SCAN": 0.0}]}, {"quantity": "the Ga 2p shift of the nearest metal to an H on metal at charge −1 (with two electrons trapped on metals), with the hole, in eV", "methods_and_checks": ["Plane-wave PAW DFT in VASP 6.6.1, with the potentials In_d, Ga_d_GW, Zn, O and H, at 450 eV, in a periodic amorphous cell of about 72 metal atoms, made self-consistent at the one k-point (¼, ¼, ¼). Each run begins with a rough one in PBEsol, which in a charged cell gives a BRMIX warning, as it starts from neutral atoms. Every run is a single point at a structure that r²SCAN relaxed in our DFT code, in a cell that a learned potential had quenched. A defect's structure is a minimum from a search about one site. It needn't be the lowest there, nor its charge the stable one. The cell has one defect for about 100 O, and a uniform background cancels any charge. Its O are matched to the perfect film's by the least movement, which also names any vacant site, and a distance from the defect is from the nearest of that site and its H. r²SCAN and LAK are meta-GGAs, and HSE06 is a screened hybrid. A shift is a core electron's binding energy, as XPS sees it, less its element's mean in the perfect cell. An initial-state shift has no hole, and is that of the depth of r²SCAN's 1s level, for the metals too. A shift with the hole comes from the cost in total energy of taking an electron from one atom's O 1s, In 3d, Ga 2p or Zn 2p shell and out of the cell, while the valence electrons relax, without spin, and the atoms and the other core electrons are held. That cost less the 1s level's depth is set against its mean over eight O, or two atoms of that metal, drawn at random from the perfect cell, and the difference is added to the initial-state shift. A defect's cell is aligned with the perfect one on the levels of the half of the atoms that lie furthest from the defect. The atoms described are any hydroxyl's O, the nearest metal to any H on metal and, where electrons are trapped, the nearby metal or pair of metals whose spheres gain most s electrons in r²SCAN. Beside an H, those must also match the metals that hold the electrons in our DFT code. If that leaves no O or no metal, the most changed one is added, which is that within 4 Å whose 1s level the defect moves most, up or down. In, Ga and Zn count as bonded to O within 2.65, 2.35 and 2.5 Å, and to H within 2.45, 2.2 and 2.25, and H to O within 1.3. An initial-state shift can have the wrong sign beside a defect: in our first 450 or so defects, r²SCAN's hole added 0.4 to 1.0 eV at a hydroxyl, and took 0.3 to 1.0 eV from a metal with trapped electrons, 0.2 ± 0.1 from a hydride's metal and 0.1 ± 0.2 from an O beside a vacancy. Beside a charged defect that was alone, with no free carriers, the shifts would be roughly 0.2 eV higher for each positive charge and lower for each negative one, which can be 100% of them, and that isn't added. The few drawn atoms leave the zero of the shifts with a hole unsure by about 0.04 eV, or 8% of a shift of 0.5 eV. In five defects' cells, a cutoff of 600 eV or four k-points moved r²SCAN's shifts by at most 0.01 eV, or 2% of their mean size. Between gases, such shifts were within about 5% of those of PySCF with all electrons, though each metal had only two or three gases. No larger cell was tried, and no second code has repeated a film. Against hydroxyls' measured O 1s shifts in eight crystalline hydroxides and oxyhydroxides, r²SCAN's were 14% (0.16 eV) off on average, mostly too small, which passes our bar of 25%. LAK's and HSE06's were 12% off. In amorphous InGaZnO₄, ZnGa₂O₄ and ZnAl₂O₄, seven separations of O 1s from a metal's line, less the same in that metal's own oxide, were 92% (0.23 eV) off in r²SCAN, which misses that bar, though the sources themselves scatter by 0.1 to 0.3 eV. The shifts of metal–metal bonds in GaSe and InSe had the right sign and were 33% too small, but are too few for a test. No shift at a vacancy or a hydride was checked."], "members": [{"member": "cell 1, site 154, Ga 41 (3 O and 1 H)", "note": "Its form is shallow in r²SCAN, and may ionise in a larger cell. Its form lies over another that a wider search found at its site. Its form is of a sort that in HSE06 is almost never as stable as charge +1, except in Ga-rich films with no In.", "r²SCAN": 0.53, "LAK": 0.5, "HSE06": 0.58}, {"member": "cell 3, site 135, Ga 45 (3 O and 1 H)", "note": "Its form is shallow in r²SCAN, and may ionise in a larger cell. Its form is of a sort that in HSE06 is almost never as stable as charge +1, except in Ga-rich films with no In.", "r²SCAN": -0.06, "LAK": -0.08}, {"member": "cell 3, site 82, Ga 40 (4 O and 1 H)", "note": "Its form lies over another that a wider search found at its site. Its form is of a sort that in HSE06 is almost never as stable as charge +1, except in Ga-rich films with no In.", "r²SCAN": -0.3, "LAK": -0.27, "HSE06": -0.33}, {"member": "cell 7, site 147, Ga 39 (3 O and 1 H)", "note": "Its form is shallow in r²SCAN, and may ionise in a larger cell. Its form is of a sort that in HSE06 is almost never as stable as charge +1, except in Ga-rich films with no In.", "HSE06": -0.2}]}, {"quantity": "the In 3d shift of a metal with a share of the trapped electrons at charge −1 (with two electrons trapped on metals), with the hole, in eV", "methods_and_checks": ["Plane-wave PAW DFT in VASP 6.6.1, with the potentials In_d, Ga_d_GW, Zn, O and H, at 450 eV, in a periodic amorphous cell of about 72 metal atoms, made self-consistent at the one k-point (¼, ¼, ¼). Each run begins with a rough one in PBEsol, which in a charged cell gives a BRMIX warning, as it starts from neutral atoms. Every run is a single point at a structure that r²SCAN relaxed in our DFT code, in a cell that a learned potential had quenched. A defect's structure is a minimum from a search about one site. It needn't be the lowest there, nor its charge the stable one. The cell has one defect for about 100 O, and a uniform background cancels any charge. Its O are matched to the perfect film's by the least movement, which also names any vacant site, and a distance from the defect is from the nearest of that site and its H. r²SCAN and LAK are meta-GGAs, and HSE06 is a screened hybrid. A shift is a core electron's binding energy, as XPS sees it, less its element's mean in the perfect cell. An initial-state shift has no hole, and is that of the depth of r²SCAN's 1s level, for the metals too. A shift with the hole comes from the cost in total energy of taking an electron from one atom's O 1s, In 3d, Ga 2p or Zn 2p shell and out of the cell, while the valence electrons relax, without spin, and the atoms and the other core electrons are held. That cost less the 1s level's depth is set against its mean over eight O, or two atoms of that metal, drawn at random from the perfect cell, and the difference is added to the initial-state shift. A defect's cell is aligned with the perfect one on the levels of the half of the atoms that lie furthest from the defect. The atoms described are any hydroxyl's O, the nearest metal to any H on metal and, where electrons are trapped, the nearby metal or pair of metals whose spheres gain most s electrons in r²SCAN. Beside an H, those must also match the metals that hold the electrons in our DFT code. If that leaves no O or no metal, the most changed one is added, which is that within 4 Å whose 1s level the defect moves most, up or down. In, Ga and Zn count as bonded to O within 2.65, 2.35 and 2.5 Å, and to H within 2.45, 2.2 and 2.25, and H to O within 1.3. An initial-state shift can have the wrong sign beside a defect: in our first 450 or so defects, r²SCAN's hole added 0.4 to 1.0 eV at a hydroxyl, and took 0.3 to 1.0 eV from a metal with trapped electrons, 0.2 ± 0.1 from a hydride's metal and 0.1 ± 0.2 from an O beside a vacancy. Beside a charged defect that was alone, with no free carriers, the shifts would be roughly 0.2 eV higher for each positive charge and lower for each negative one, which can be 100% of them, and that isn't added. The few drawn atoms leave the zero of the shifts with a hole unsure by about 0.04 eV, or 8% of a shift of 0.5 eV. In five defects' cells, a cutoff of 600 eV or four k-points moved r²SCAN's shifts by at most 0.01 eV, or 2% of their mean size. Between gases, such shifts were within about 5% of those of PySCF with all electrons, though each metal had only two or three gases. No larger cell was tried, and no second code has repeated a film. Against hydroxyls' measured O 1s shifts in eight crystalline hydroxides and oxyhydroxides, r²SCAN's were 14% (0.16 eV) off on average, mostly too small, which passes our bar of 25%. LAK's and HSE06's were 12% off. In amorphous InGaZnO₄, ZnGa₂O₄ and ZnAl₂O₄, seven separations of O 1s from a metal's line, less the same in that metal's own oxide, were 92% (0.23 eV) off in r²SCAN, which misses that bar, though the sources themselves scatter by 0.1 to 0.3 eV. The shifts of metal–metal bonds in GaSe and InSe had the right sign and were 33% too small, but are too few for a test. No shift at a vacancy or a hydride was checked."], "members": [{"member": "cell 1, site 154, In 17 (3 O)", "note": "Its form is shallow in r²SCAN, and may ionise in a larger cell. Its form lies over another that a wider search found at its site. Its form is of a sort that in HSE06 is almost never as stable as charge +1, except in Ga-rich films with no In.", "r²SCAN": -0.17, "LAK": -0.21, "HSE06": -0.19}, {"member": "cell 2, site 143, In 26 (5 O)", "note": "Its form is shallow in r²SCAN, and may ionise in a larger cell. Its form lies over another that a wider search found at its site. Its form is of a sort that in HSE06 is almost never as stable as charge +1, except in Ga-rich films with no In.", "r²SCAN": -0.68, "LAK": -0.75, "HSE06": -0.76}, {"member": "cell 2, site 143, In 4 (3 O)", "note": "Its form is shallow in r²SCAN, and may ionise in a larger cell. Its form lies over another that a wider search found at its site. Its form is of a sort that in HSE06 is almost never as stable as charge +1, except in Ga-rich films with no In.", "r²SCAN": -0.56, "LAK": -0.62, "HSE06": -0.61}, {"member": "cell 2, site 145, In 11 (3 O)", "note": "Its form is of a sort that in HSE06 is almost never as stable as charge +1, except in Ga-rich films with no In.", "r²SCAN": -0.08, "LAK": -0.07, "HSE06": -0.1}, {"member": "cell 2, site 148, In 11 (4 O)", "note": "Its form lies over another that a wider search found at its site. Its form is of a sort that in HSE06 is almost never as stable as charge +1, except in Ga-rich films with no In.", "r²SCAN": 0.14, "LAK": 0.19, "HSE06": 0.11}, {"member": "cell 3, site 132, In 28 (3 O)", "note": "Its form lies over another that a wider search found at its site. Its form is of a sort that in HSE06 is almost never as stable as charge +1, except in Ga-rich films with no In.", "r²SCAN": -0.51, "LAK": -0.55, "HSE06": -0.53}, {"member": "cell 3, site 132, In 33 (4 O)", "note": "Its form lies over another that a wider search found at its site. Its form is of a sort that in HSE06 is almost never as stable as charge +1, except in Ga-rich films with no In.", "r²SCAN": -0.34, "LAK": -0.36, "HSE06": -0.38}, {"member": "cell 3, site 135, In 14 (3 O)", "note": "Its form is shallow in r²SCAN, and may ionise in a larger cell. Its form is of a sort that in HSE06 is almost never as stable as charge +1, except in Ga-rich films with no In.", "r²SCAN": -1.23, "LAK": -1.27, "HSE06": -1.41}, {"member": "cell 3, site 82, In 19 (5 O)", "note": "Its form lies over another that a wider search found at its site. Its form is of a sort that in HSE06 is almost never as stable as charge +1, except in Ga-rich films with no In.", "r²SCAN": -0.1, "LAK": -0.09, "HSE06": -0.12}, {"member": "cell 3, site 82, In 26 (5 O)", "note": "Its form lies over another that a wider search found at its site. Its form is of a sort that in HSE06 is almost never as stable as charge +1, except in Ga-rich films with no In.", "r²SCAN": -0.51, "LAK": -0.51, "HSE06": -0.53}, {"member": "cell 4, site 103, In 5 (4 O)", "note": "Its form is shallow in r²SCAN, and may ionise in a larger cell. Its form lies over another that a wider search found at its site. Its form is of a sort that in HSE06 is almost never as stable as charge +1, except in Ga-rich films with no In.", "r²SCAN": -0.45, "LAK": -0.42, "HSE06": -0.53}, {"member": "cell 4, site 139, In 32 (4 O and 1 H)", "note": "Its form is shallow in r²SCAN, and may ionise in a larger cell. Its form is of a sort that in HSE06 is almost never as stable as charge +1, except in Ga-rich films with no In.", "r²SCAN": -0.69, "LAK": -0.75, "HSE06": -0.79}, {"member": "cell 4, site 73, In 18 (5 O)", "note": "Its form is shallow in r²SCAN, and may ionise in a larger cell. Its form lies over another that a wider search found at its site. Its form is of a sort that in HSE06 is almost never as stable as charge +1, except in Ga-rich films with no In.", "r²SCAN": -0.28, "LAK": -0.34, "HSE06": -0.35}, {"member": "cell 4, site 73, In 24 (3 O and 1 H)", "note": "Its form is shallow in r²SCAN, and may ionise in a larger cell. Its form lies over another that a wider search found at its site. Its form is of a sort that in HSE06 is almost never as stable as charge +1, except in Ga-rich films with no In.", "r²SCAN": -0.4, "LAK": -0.38, "HSE06": -0.48}, {"member": "cell 4, site 73, from a later search, In 24 (3 O)", "note": "Its form lies over another that a wider search found at its site. Its form is of a sort that in HSE06 is almost never as stable as charge +1, except in Ga-rich films with no In.", "r²SCAN": -0.17, "LAK": -0.12, "HSE06": -0.17}, {"member": "cell 5, site 79, In 8 (3 O)", "note": "Its form is shallow in r²SCAN, and may ionise in a larger cell. Its form lies over another that a wider search found at its site. Its form is of a sort that in HSE06 is almost never as stable as charge +1, except in Ga-rich films with no In.", "r²SCAN": -0.67, "LAK": -0.66, "HSE06": -0.8}, {"member": "cell 5, site 82, In 0 (5 O)", "note": "Its form is shallow in r²SCAN, and may ionise in a larger cell. Its form leaves a lasting rearrangement of the film. Its form lies over another that a wider search found at its site. Its form is of a sort that in HSE06 is almost never as stable as charge +1, except in Ga-rich films with no In.", "r²SCAN": -0.17}, {"member": "cell 5, site 82, In 1 (4 O)", "note": "Its form is shallow in r²SCAN, and may ionise in a larger cell. Its form leaves a lasting rearrangement of the film. Its form lies over another that a wider search found at its site. Its form is of a sort that in HSE06 is almost never as stable as charge +1, except in Ga-rich films with no In.", "r²SCAN": -0.31, "LAK": -0.26, "HSE06": -0.43}, {"member": "cell 5, site 82, from a later search, In 13 (4 O)", "note": "Its form is shallow in r²SCAN, and may ionise in a larger cell. Its form lies over another that a wider search found at its site. Its form is of a sort that in HSE06 is almost never as stable as charge +1, except in Ga-rich films with no In. Its form relaxes to another structure in HSE06.", "r²SCAN": -0.79, "LAK": -0.74, "HSE06": -0.92}, {"member": "cell 5, site 86, In 21 (5 O)", "note": "Its form is of a sort that in HSE06 is almost never as stable as charge +1, except in Ga-rich films with no In.", "r²SCAN": -0.2}, {"member": "cell 5, site 86, In 32 (3 O)", "note": "Its form is of a sort that in HSE06 is almost never as stable as charge +1, except in Ga-rich films with no In.", "r²SCAN": -0.2, "LAK": -0.17, "HSE06": -0.2}, {"member": "cell 6, site 148, In 17 (3 O)", "note": "Its form is shallow in r²SCAN, and may ionise in a larger cell. Its form lies over another that a wider search found at its site. Its form is of a sort that in HSE06 is almost never as stable as charge +1, except in Ga-rich films with no In.", "HSE06": -0.91}, {"member": "cell 6, site 148, from a later search, In 10 (5 O)", "note": "Its form is shallow in r²SCAN, and may ionise in a larger cell. Its form is of a sort that in HSE06 is almost never as stable as charge +1, except in Ga-rich films with no In.", "r²SCAN": -0.44, "LAK": -0.39, "HSE06": -0.5}, {"member": "cell 6, site 90, In 26 (3 O)", "note": "Its form is shallow in r²SCAN, and may ionise in a larger cell. Its form leaves a lasting rearrangement of the film. Its form is of a sort that in HSE06 is almost never as stable as charge +1, except in Ga-rich films with no In.", "LAK": -0.8, "HSE06": -0.9}, {"note": "Its form is shallow in r²SCAN, and may ionise in a larger cell. Its form lies over another that a wider search found at its site. Its form is of a sort that in HSE06 is almost never as stable as charge +1, except in Ga-rich films with no In. Its form relaxes to another structure in HSE06.", "r²SCAN": -0.94, "LAK": -0.99, "HSE06": -1.09}, {"member": "cell 7, site 147, In 23 (4 O and 1 H)", "note": "Its form is shallow in r²SCAN, and may ionise in a larger cell. Its form is of a sort that in HSE06 is almost never as stable as charge +1, except in Ga-rich films with no In.", "r²SCAN": -0.47, "LAK": -0.49, "HSE06": -0.53}, {"member": "cell 7, site 147, In 26 (4 O)", "note": "Its form is shallow in r²SCAN, and may ionise in a larger cell. Its form is of a sort that in HSE06 is almost never as stable as charge +1, except in Ga-rich films with no In.", "r²SCAN": -0.46, "LAK": -0.5, "HSE06": -0.52}]}, {"quantity": "the O 1s shift of the most changed O within 4 Å at charge −1 (with two electrons trapped on metals), with the hole, in eV", "methods_and_checks": ["Plane-wave PAW DFT in VASP 6.6.1, with the potentials In_d, Ga_d_GW, Zn, O and H, at 450 eV, in a periodic amorphous cell of about 72 metal atoms, made self-consistent at the one k-point (¼, ¼, ¼). Each run begins with a rough one in PBEsol, which in a charged cell gives a BRMIX warning, as it starts from neutral atoms. Every run is a single point at a structure that r²SCAN relaxed in our DFT code, in a cell that a learned potential had quenched. A defect's structure is a minimum from a search about one site. It needn't be the lowest there, nor its charge the stable one. The cell has one defect for about 100 O, and a uniform background cancels any charge. Its O are matched to the perfect film's by the least movement, which also names any vacant site, and a distance from the defect is from the nearest of that site and its H. r²SCAN and LAK are meta-GGAs, and HSE06 is a screened hybrid. A shift is a core electron's binding energy, as XPS sees it, less its element's mean in the perfect cell. An initial-state shift has no hole, and is that of the depth of r²SCAN's 1s level, for the metals too. A shift with the hole comes from the cost in total energy of taking an electron from one atom's O 1s, In 3d, Ga 2p or Zn 2p shell and out of the cell, while the valence electrons relax, without spin, and the atoms and the other core electrons are held. That cost less the 1s level's depth is set against its mean over eight O, or two atoms of that metal, drawn at random from the perfect cell, and the difference is added to the initial-state shift. A defect's cell is aligned with the perfect one on the levels of the half of the atoms that lie furthest from the defect. The atoms described are any hydroxyl's O, the nearest metal to any H on metal and, where electrons are trapped, the nearby metal or pair of metals whose spheres gain most s electrons in r²SCAN. Beside an H, those must also match the metals that hold the electrons in our DFT code. If that leaves no O or no metal, the most changed one is added, which is that within 4 Å whose 1s level the defect moves most, up or down. In, Ga and Zn count as bonded to O within 2.65, 2.35 and 2.5 Å, and to H within 2.45, 2.2 and 2.25, and H to O within 1.3. An initial-state shift can have the wrong sign beside a defect: in our first 450 or so defects, r²SCAN's hole added 0.4 to 1.0 eV at a hydroxyl, and took 0.3 to 1.0 eV from a metal with trapped electrons, 0.2 ± 0.1 from a hydride's metal and 0.1 ± 0.2 from an O beside a vacancy. Beside a charged defect that was alone, with no free carriers, the shifts would be roughly 0.2 eV higher for each positive charge and lower for each negative one, which can be 100% of them, and that isn't added. The few drawn atoms leave the zero of the shifts with a hole unsure by about 0.04 eV, or 8% of a shift of 0.5 eV. In five defects' cells, a cutoff of 600 eV or four k-points moved r²SCAN's shifts by at most 0.01 eV, or 2% of their mean size. Between gases, such shifts were within about 5% of those of PySCF with all electrons, though each metal had only two or three gases. No larger cell was tried, and no second code has repeated a film. Against hydroxyls' measured O 1s shifts in eight crystalline hydroxides and oxyhydroxides, r²SCAN's were 14% (0.16 eV) off on average, mostly too small, which passes our bar of 25%. LAK's and HSE06's were 12% off. In amorphous InGaZnO₄, ZnGa₂O₄ and ZnAl₂O₄, seven separations of O 1s from a metal's line, less the same in that metal's own oxide, were 92% (0.23 eV) off in r²SCAN, which misses that bar, though the sources themselves scatter by 0.1 to 0.3 eV. The shifts of metal–metal bonds in GaSe and InSe had the right sign and were 33% too small, but are too few for a test. No shift at a vacancy or a hydride was checked."], "members": [{"note": "Its form is shallow in r²SCAN, and may ionise in a larger cell. Its form lies over another that a wider search found at its site. Its form is of a sort that in HSE06 is almost never as stable as charge +1, except in Ga-rich films with no In.", "r²SCAN": -0.5, "LAK": -0.51, "HSE06": -0.54}, {"member": "cell 1, site 154, from a later search, O 83 (In2Ga)", "note": "Its form is shallow in r²SCAN, and may ionise in a larger cell. Its form lies over another that a wider search found at its site. Its form is of a sort that in HSE06 is almost never as stable as charge +1, except in Ga-rich films with no In.", "r²SCAN": -0.26, "LAK": -0.25, "HSE06": -0.28}, {"member": "cell 2, site 143, O 109 (In4)", "note": "Its form is shallow in r²SCAN, and may ionise in a larger cell. Its form lies over another that a wider search found at its site. Its form is of a sort that in HSE06 is almost never as stable as charge +1, except in Ga-rich films with no In.", "r²SCAN": -0.51, "LAK": -0.54, "HSE06": -0.52}, {"member": "cell 2, site 145, O 99 (InGaZn)", "note": "Its form is of a sort that in HSE06 is almost never as stable as charge +1, except in Ga-rich films with no In.", "r²SCAN": -0.4, "LAK": -0.44, "HSE06": -0.43}, {"member": "cell 2, site 148, O 165 (In2Ga)", "note": "Its form lies over another that a wider search found at its site. Its form is of a sort that in HSE06 is almost never as stable as charge +1, except in Ga-rich films with no In.", "r²SCAN": -0.16, "LAK": -0.14, "HSE06": -0.14}, {"member": "cell 3, site 132, O 85 (In2GaZn)", "note": "Its form lies over another that a wider search found at its site. Its form is of a sort that in HSE06 is almost never as stable as charge +1, except in Ga-rich films with no In.", "LAK": -0.91, "HSE06": -0.9}, {"member": "cell 3, site 135, O 106 (GaZn2)", "note": "Its form is shallow in r²SCAN, and may ionise in a larger cell. Its form is of a sort that in HSE06 is almost never as stable as charge +1, except in Ga-rich films with no In.", "r²SCAN": -0.26, "LAK": -0.3, "HSE06": -0.4}, {"member": "cell 3, site 82, O 80 (In3Ga)", "note": "Its form lies over another that a wider search found at its site. Its form is of a sort that in HSE06 is almost never as stable as charge +1, except in Ga-rich films with no In.", "r²SCAN": -0.36, "LAK": -0.37, "HSE06": -0.36}, {"member": "cell 4, site 103, O 90 (InZn2)", "note": "Its form is shallow in r²SCAN, and may ionise in a larger cell. Its form lies over another that a wider search found at its site. Its form is of a sort that in HSE06 is almost never as stable as charge +1, except in Ga-rich films with no In.", "r²SCAN": -0.81, "LAK": -0.84, "HSE06": -0.89}, {"member": "cell 4, site 139, O 99 (InZn3)", "note": "Its form is shallow in r²SCAN, and may ionise in a larger cell. Its form is of a sort that in HSE06 is almost never as stable as charge +1, except in Ga-rich films with no In.", "r²SCAN": -0.4, "LAK": -0.47, "HSE06": -0.49}, {"member": "cell 4, site 73, O 155 (In2GaZn)", "note": "Its form is shallow in r²SCAN, and may ionise in a larger cell. Its form lies over another that a wider search found at its site. Its form is of a sort that in HSE06 is almost never as stable as charge +1, except in Ga-rich films with no In.", "r²SCAN": 0.68, "LAK": 0.71, "HSE06": 0.71}, {"member": "cell 4, site 73, from a later search, O 96 (In2Ga)", "note": "Its form lies over another that a wider search found at its site. Its form is of a sort that in HSE06 is almost never as stable as charge +1, except in Ga-rich films with no In.", "r²SCAN": 0.49, "LAK": 0.53, "HSE06": 0.52}, {"member": "cell 5, site 79, O 159 (In2Zn2)", "note": "Its form is shallow in r²SCAN, and may ionise in a larger cell. Its form lies over another that a wider search found at its site. Its form is of a sort that in HSE06 is almost never as stable as charge +1, except in Ga-rich films with no In.", "r²SCAN": -0.31, "LAK": -0.34, "HSE06": -0.34}, {"member": "cell 5, site 82, O 118 (In2Zn)", "note": "Its form is shallow in r²SCAN, and may ionise in a larger cell. Its form leaves a lasting rearrangement of the film. Its form lies over another that a wider search found at its site. Its form is of a sort that in HSE06 is almost never as stable as charge +1, except in Ga-rich films with no In.", "r²SCAN": -0.89, "LAK": -0.92, "HSE06": -0.93}, {"member": "cell 5, site 82, from a later search, O 86 (InZn3)", "note": "Its form is shallow in r²SCAN, and may ionise in a larger cell. Its form lies over another that a wider search found at its site. Its form is of a sort that in HSE06 is almost never as stable as charge +1, except in Ga-rich films with no In. Its form relaxes to another structure in HSE06.", "r²SCAN": -0.41, "LAK": -0.46, "HSE06": -0.52}, {"member": "cell 5, site 86, O 119 (In2Ga)", "note": "Its form is of a sort that in HSE06 is almost never as stable as charge +1, except in Ga-rich films with no In.", "r²SCAN": -0.37, "LAK": -0.37, "HSE06": -0.37}, {"member": "cell 6, site 148, O 139 (In2GaZn)", "note": "Its form is shallow in r²SCAN, and may ionise in a larger cell. Its form lies over another that a wider search found at its site. Its form is of a sort that in HSE06 is almost never as stable as charge +1, except in Ga-rich films with no In.", "r²SCAN": -0.4, "LAK": -0.48, "HSE06": -0.41}, {"member": "cell 6, site 148, from a later search, O 83 (InGaZn2)", "note": "Its form is shallow in r²SCAN, and may ionise in a larger cell. Its form is of a sort that in HSE06 is almost never as stable as charge +1, except in Ga-rich films with no In.", "r²SCAN": -0.16, "LAK": -0.17, "HSE06": -0.19}, {"note": "Its form is shallow in r²SCAN, and may ionise in a larger cell. Its form leaves a lasting rearrangement of the film. Its form is of a sort that in HSE06 is almost never as stable as charge +1, except in Ga-rich films with no In.", "r²SCAN": 0.0, "LAK": -0.01, "HSE06": 0.0}, {"note": "Its form is shallow in r²SCAN, and may ionise in a larger cell. Its form lies over another that a wider search found at its site. Its form is of a sort that in HSE06 is almost never as stable as charge +1, except in Ga-rich films with no In.", "r²SCAN": -0.96, "LAK": -1.01, "HSE06": -0.99}, {"note": "Its form is shallow in r²SCAN, and may ionise in a larger cell. Its form lies over another that a wider search found at its site. Its form is of a sort that in HSE06 is almost never as stable as charge +1, except in Ga-rich films with no In. Its form relaxes to another structure in HSE06.", "r²SCAN": -0.96, "LAK": -1.03, "HSE06": -1.01}, {"member": "cell 7, site 147, O 148 (In3Zn)", "note": "Its form is shallow in r²SCAN, and may ionise in a larger cell. Its form is of a sort that in HSE06 is almost never as stable as charge +1, except in Ga-rich films with no In.", "r²SCAN": -0.58, "LAK": -0.63, "HSE06": -0.62}]}, {"quantity": "the Ga 2p shift of a metal with a share of the trapped electrons at charge −1 (with two electrons trapped on metals), with the hole, in eV", "methods_and_checks": ["Plane-wave PAW DFT in VASP 6.6.1, with the potentials In_d, Ga_d_GW, Zn, O and H, at 450 eV, in a periodic amorphous cell of about 72 metal atoms, made self-consistent at the one k-point (¼, ¼, ¼). Each run begins with a rough one in PBEsol, which in a charged cell gives a BRMIX warning, as it starts from neutral atoms. Every run is a single point at a structure that r²SCAN relaxed in our DFT code, in a cell that a learned potential had quenched. A defect's structure is a minimum from a search about one site. It needn't be the lowest there, nor its charge the stable one. The cell has one defect for about 100 O, and a uniform background cancels any charge. Its O are matched to the perfect film's by the least movement, which also names any vacant site, and a distance from the defect is from the nearest of that site and its H. r²SCAN and LAK are meta-GGAs, and HSE06 is a screened hybrid. A shift is a core electron's binding energy, as XPS sees it, less its element's mean in the perfect cell. An initial-state shift has no hole, and is that of the depth of r²SCAN's 1s level, for the metals too. A shift with the hole comes from the cost in total energy of taking an electron from one atom's O 1s, In 3d, Ga 2p or Zn 2p shell and out of the cell, while the valence electrons relax, without spin, and the atoms and the other core electrons are held. That cost less the 1s level's depth is set against its mean over eight O, or two atoms of that metal, drawn at random from the perfect cell, and the difference is added to the initial-state shift. A defect's cell is aligned with the perfect one on the levels of the half of the atoms that lie furthest from the defect. The atoms described are any hydroxyl's O, the nearest metal to any H on metal and, where electrons are trapped, the nearby metal or pair of metals whose spheres gain most s electrons in r²SCAN. Beside an H, those must also match the metals that hold the electrons in our DFT code. If that leaves no O or no metal, the most changed one is added, which is that within 4 Å whose 1s level the defect moves most, up or down. In, Ga and Zn count as bonded to O within 2.65, 2.35 and 2.5 Å, and to H within 2.45, 2.2 and 2.25, and H to O within 1.3. An initial-state shift can have the wrong sign beside a defect: in our first 450 or so defects, r²SCAN's hole added 0.4 to 1.0 eV at a hydroxyl, and took 0.3 to 1.0 eV from a metal with trapped electrons, 0.2 ± 0.1 from a hydride's metal and 0.1 ± 0.2 from an O beside a vacancy. Beside a charged defect that was alone, with no free carriers, the shifts would be roughly 0.2 eV higher for each positive charge and lower for each negative one, which can be 100% of them, and that isn't added. The few drawn atoms leave the zero of the shifts with a hole unsure by about 0.04 eV, or 8% of a shift of 0.5 eV. In five defects' cells, a cutoff of 600 eV or four k-points moved r²SCAN's shifts by at most 0.01 eV, or 2% of their mean size. Between gases, such shifts were within about 5% of those of PySCF with all electrons, though each metal had only two or three gases. No larger cell was tried, and no second code has repeated a film. Against hydroxyls' measured O 1s shifts in eight crystalline hydroxides and oxyhydroxides, r²SCAN's were 14% (0.16 eV) off on average, mostly too small, which passes our bar of 25%. LAK's and HSE06's were 12% off. In amorphous InGaZnO₄, ZnGa₂O₄ and ZnAl₂O₄, seven separations of O 1s from a metal's line, less the same in that metal's own oxide, were 92% (0.23 eV) off in r²SCAN, which misses that bar, though the sources themselves scatter by 0.1 to 0.3 eV. The shifts of metal–metal bonds in GaSe and InSe had the right sign and were 33% too small, but are too few for a test. No shift at a vacancy or a hydride was checked."], "members": [{"member": "cell 1, site 154, from a later search, Ga 41 (3 O)", "note": "Its form is shallow in r²SCAN, and may ionise in a larger cell. Its form lies over another that a wider search found at its site. Its form is of a sort that in HSE06 is almost never as stable as charge +1, except in Ga-rich films with no In.", "r²SCAN": -0.62, "LAK": -0.69, "HSE06": -0.68}, {"member": "cell 2, site 145, Ga 45 (3 O)", "note": "Its form is of a sort that in HSE06 is almost never as stable as charge +1, except in Ga-rich films with no In.", "r²SCAN": -0.35, "LAK": -0.4, "HSE06": -0.38}, {"member": "cell 2, site 148, Ga 37 (3 O)", "note": "Its form lies over another that a wider search found at its site. Its form is of a sort that in HSE06 is almost never as stable as charge +1, except in Ga-rich films with no In.", "r²SCAN": -0.42, "LAK": -0.47, "HSE06": -0.44}, {"member": "cell 4, site 139, Ga 42 (3 O)", "note": "Its form is shallow in r²SCAN, and may ionise in a larger cell. Its form is of a sort that in HSE06 is almost never as stable as charge +1, except in Ga-rich films with no In.", "r²SCAN": -0.66, "LAK": -0.72, "HSE06": -0.71}, {"note": "Its form is shallow in r²SCAN, and may ionise in a larger cell. Its form lies over another that a wider search found at its site. Its form is of a sort that in HSE06 is almost never as stable as charge +1, except in Ga-rich films with no In.", "r²SCAN": -0.49, "LAK": -0.51, "HSE06": -0.56}, {"note": "Its form is shallow in r²SCAN, and may ionise in a larger cell. Its form lies over another that a wider search found at its site. Its form is of a sort that in HSE06 is almost never as stable as charge +1, except in Ga-rich films with no In. Its form relaxes to another structure in HSE06.", "r²SCAN": -0.8, "HSE06": -0.93}]}, {"quantity": "the Zn 2p shift of a metal with a share of the trapped electrons at charge −1 (with two electrons trapped on metals), with the hole, in eV", "methods_and_checks": ["Plane-wave PAW DFT in VASP 6.6.1, with the potentials In_d, Ga_d_GW, Zn, O and H, at 450 eV, in a periodic amorphous cell of about 72 metal atoms, made self-consistent at the one k-point (¼, ¼, ¼). Each run begins with a rough one in PBEsol, which in a charged cell gives a BRMIX warning, as it starts from neutral atoms. Every run is a single point at a structure that r²SCAN relaxed in our DFT code, in a cell that a learned potential had quenched. A defect's structure is a minimum from a search about one site. It needn't be the lowest there, nor its charge the stable one. The cell has one defect for about 100 O, and a uniform background cancels any charge. Its O are matched to the perfect film's by the least movement, which also names any vacant site, and a distance from the defect is from the nearest of that site and its H. r²SCAN and LAK are meta-GGAs, and HSE06 is a screened hybrid. A shift is a core electron's binding energy, as XPS sees it, less its element's mean in the perfect cell. An initial-state shift has no hole, and is that of the depth of r²SCAN's 1s level, for the metals too. A shift with the hole comes from the cost in total energy of taking an electron from one atom's O 1s, In 3d, Ga 2p or Zn 2p shell and out of the cell, while the valence electrons relax, without spin, and the atoms and the other core electrons are held. That cost less the 1s level's depth is set against its mean over eight O, or two atoms of that metal, drawn at random from the perfect cell, and the difference is added to the initial-state shift. A defect's cell is aligned with the perfect one on the levels of the half of the atoms that lie furthest from the defect. The atoms described are any hydroxyl's O, the nearest metal to any H on metal and, where electrons are trapped, the nearby metal or pair of metals whose spheres gain most s electrons in r²SCAN. Beside an H, those must also match the metals that hold the electrons in our DFT code. If that leaves no O or no metal, the most changed one is added, which is that within 4 Å whose 1s level the defect moves most, up or down. In, Ga and Zn count as bonded to O within 2.65, 2.35 and 2.5 Å, and to H within 2.45, 2.2 and 2.25, and H to O within 1.3. An initial-state shift can have the wrong sign beside a defect: in our first 450 or so defects, r²SCAN's hole added 0.4 to 1.0 eV at a hydroxyl, and took 0.3 to 1.0 eV from a metal with trapped electrons, 0.2 ± 0.1 from a hydride's metal and 0.1 ± 0.2 from an O beside a vacancy. Beside a charged defect that was alone, with no free carriers, the shifts would be roughly 0.2 eV higher for each positive charge and lower for each negative one, which can be 100% of them, and that isn't added. The few drawn atoms leave the zero of the shifts with a hole unsure by about 0.04 eV, or 8% of a shift of 0.5 eV. In five defects' cells, a cutoff of 600 eV or four k-points moved r²SCAN's shifts by at most 0.01 eV, or 2% of their mean size. Between gases, such shifts were within about 5% of those of PySCF with all electrons, though each metal had only two or three gases. No larger cell was tried, and no second code has repeated a film. Against hydroxyls' measured O 1s shifts in eight crystalline hydroxides and oxyhydroxides, r²SCAN's were 14% (0.16 eV) off on average, mostly too small, which passes our bar of 25%. LAK's and HSE06's were 12% off. In amorphous InGaZnO₄, ZnGa₂O₄ and ZnAl₂O₄, seven separations of O 1s from a metal's line, less the same in that metal's own oxide, were 92% (0.23 eV) off in r²SCAN, which misses that bar, though the sources themselves scatter by 0.1 to 0.3 eV. The shifts of metal–metal bonds in GaSe and InSe had the right sign and were 33% too small, but are too few for a test. No shift at a vacancy or a hydride was checked."], "members": [{"member": "cell 1, site 154, from a later search, Zn 52 (3 O)", "note": "Its form is shallow in r²SCAN, and may ionise in a larger cell. Its form lies over another that a wider search found at its site. Its form is of a sort that in HSE06 is almost never as stable as charge +1, except in Ga-rich films with no In.", "r²SCAN": -0.05, "LAK": -0.12, "HSE06": -0.14}, {"member": "cell 6, site 148, from a later search, Zn 71 (3 O)", "note": "Its form is shallow in r²SCAN, and may ionise in a larger cell. Its form is of a sort that in HSE06 is almost never as stable as charge +1, except in Ga-rich films with no In.", "HSE06": 0.12}, {"note": "Its form is shallow in r²SCAN, and may ionise in a larger cell. Its form lies over another that a wider search found at its site. Its form is of a sort that in HSE06 is almost never as stable as charge +1, except in Ga-rich films with no In.", "r²SCAN": -0.05, "LAK": -0.13, "HSE06": -0.09}]}, {"quantity": "the Zn 2p shift of the nearest metal to an H on metal at charge −1 (with two electrons trapped on metals), with the hole, in eV", "methods_and_checks": ["Plane-wave PAW DFT in VASP 6.6.1, with the potentials In_d, Ga_d_GW, Zn, O and H, at 450 eV, in a periodic amorphous cell of about 72 metal atoms, made self-consistent at the one k-point (¼, ¼, ¼). Each run begins with a rough one in PBEsol, which in a charged cell gives a BRMIX warning, as it starts from neutral atoms. Every run is a single point at a structure that r²SCAN relaxed in our DFT code, in a cell that a learned potential had quenched. A defect's structure is a minimum from a search about one site. It needn't be the lowest there, nor its charge the stable one. The cell has one defect for about 100 O, and a uniform background cancels any charge. Its O are matched to the perfect film's by the least movement, which also names any vacant site, and a distance from the defect is from the nearest of that site and its H. r²SCAN and LAK are meta-GGAs, and HSE06 is a screened hybrid. A shift is a core electron's binding energy, as XPS sees it, less its element's mean in the perfect cell. An initial-state shift has no hole, and is that of the depth of r²SCAN's 1s level, for the metals too. A shift with the hole comes from the cost in total energy of taking an electron from one atom's O 1s, In 3d, Ga 2p or Zn 2p shell and out of the cell, while the valence electrons relax, without spin, and the atoms and the other core electrons are held. That cost less the 1s level's depth is set against its mean over eight O, or two atoms of that metal, drawn at random from the perfect cell, and the difference is added to the initial-state shift. A defect's cell is aligned with the perfect one on the levels of the half of the atoms that lie furthest from the defect. The atoms described are any hydroxyl's O, the nearest metal to any H on metal and, where electrons are trapped, the nearby metal or pair of metals whose spheres gain most s electrons in r²SCAN. Beside an H, those must also match the metals that hold the electrons in our DFT code. If that leaves no O or no metal, the most changed one is added, which is that within 4 Å whose 1s level the defect moves most, up or down. In, Ga and Zn count as bonded to O within 2.65, 2.35 and 2.5 Å, and to H within 2.45, 2.2 and 2.25, and H to O within 1.3. An initial-state shift can have the wrong sign beside a defect: in our first 450 or so defects, r²SCAN's hole added 0.4 to 1.0 eV at a hydroxyl, and took 0.3 to 1.0 eV from a metal with trapped electrons, 0.2 ± 0.1 from a hydride's metal and 0.1 ± 0.2 from an O beside a vacancy. Beside a charged defect that was alone, with no free carriers, the shifts would be roughly 0.2 eV higher for each positive charge and lower for each negative one, which can be 100% of them, and that isn't added. The few drawn atoms leave the zero of the shifts with a hole unsure by about 0.04 eV, or 8% of a shift of 0.5 eV. In five defects' cells, a cutoff of 600 eV or four k-points moved r²SCAN's shifts by at most 0.01 eV, or 2% of their mean size. Between gases, such shifts were within about 5% of those of PySCF with all electrons, though each metal had only two or three gases. No larger cell was tried, and no second code has repeated a film. Against hydroxyls' measured O 1s shifts in eight crystalline hydroxides and oxyhydroxides, r²SCAN's were 14% (0.16 eV) off on average, mostly too small, which passes our bar of 25%. LAK's and HSE06's were 12% off. In amorphous InGaZnO₄, ZnGa₂O₄ and ZnAl₂O₄, seven separations of O 1s from a metal's line, less the same in that metal's own oxide, were 92% (0.23 eV) off in r²SCAN, which misses that bar, though the sources themselves scatter by 0.1 to 0.3 eV. The shifts of metal–metal bonds in GaSe and InSe had the right sign and were 33% too small, but are too few for a test. No shift at a vacancy or a hydride was checked."], "members": [{"member": "cell 1, site 154, from a later search, Zn 68 (3 O and 1 H)", "note": "Its form is shallow in r²SCAN, and may ionise in a larger cell. Its form lies over another that a wider search found at its site. Its form is of a sort that in HSE06 is almost never as stable as charge +1, except in Ga-rich films with no In.", "r²SCAN": 0.13, "LAK": 0.09, "HSE06": 0.1}, {"member": "cell 2, site 143, Zn 71 (3 O and 1 H)", "note": "Its form is shallow in r²SCAN, and may ionise in a larger cell. Its form lies over another that a wider search found at its site. Its form is of a sort that in HSE06 is almost never as stable as charge +1, except in Ga-rich films with no In.", "r²SCAN": 0.21, "LAK": 0.2, "HSE06": 0.21}, {"member": "cell 2, site 148, Zn 61 (4 O and 1 H)", "note": "Its form lies over another that a wider search found at its site. Its form is of a sort that in HSE06 is almost never as stable as charge +1, except in Ga-rich films with no In.", "LAK": 0.25, "HSE06": 0.21}, {"member": "cell 3, site 132, Zn 62 (3 O and 1 H)", "note": "Its form lies over another that a wider search found at its site. Its form is of a sort that in HSE06 is almost never as stable as charge +1, except in Ga-rich films with no In.", "r²SCAN": 0.14, "LAK": 0.12, "HSE06": 0.12}, {"member": "cell 4, site 73, Zn 49 (3 O and 1 H)", "note": "Its form is shallow in r²SCAN, and may ionise in a larger cell. Its form lies over another that a wider search found at its site. Its form is of a sort that in HSE06 is almost never as stable as charge +1, except in Ga-rich films with no In.", "r²SCAN": 0.49, "LAK": 0.49, "HSE06": 0.49}, {"member": "cell 4, site 73, from a later search, Zn 67 (3 O and 1 H)", "note": "Its form lies over another that a wider search found at its site. Its form is of a sort that in HSE06 is almost never as stable as charge +1, except in Ga-rich films with no In.", "r²SCAN": -0.44, "LAK": -0.48, "HSE06": -0.48}, {"member": "cell 5, site 79, Zn 65 (3 O and 1 H)", "note": "Its form is shallow in r²SCAN, and may ionise in a larger cell. Its form lies over another that a wider search found at its site. Its form is of a sort that in HSE06 is almost never as stable as charge +1, except in Ga-rich films with no In.", "r²SCAN": 0.13, "LAK": 0.12, "HSE06": 0.07}, {"member": "cell 6, site 148, Zn 71 (3 O and 1 H)", "note": "Its form is shallow in r²SCAN, and may ionise in a larger cell. Its form lies over another that a wider search found at its site. Its form is of a sort that in HSE06 is almost never as stable as charge +1, except in Ga-rich films with no In.", "r²SCAN": 0.46, "LAK": 0.49, "HSE06": 0.45}, {"member": "cell 6, site 148, from a later search, Zn 58 (3 O and 1 H)", "note": "Its form is shallow in r²SCAN, and may ionise in a larger cell. Its form is of a sort that in HSE06 is almost never as stable as charge +1, except in Ga-rich films with no In.", "r²SCAN": -0.02, "LAK": -0.03, "HSE06": -0.05}]}, {"quantity": "the In 3d shift of the nearest metal to an H on metal at charge −1 (with two electrons trapped on metals), with the hole, in eV", "methods_and_checks": ["Plane-wave PAW DFT in VASP 6.6.1, with the potentials In_d, Ga_d_GW, Zn, O and H, at 450 eV, in a periodic amorphous cell of about 72 metal atoms, made self-consistent at the one k-point (¼, ¼, ¼). Each run begins with a rough one in PBEsol, which in a charged cell gives a BRMIX warning, as it starts from neutral atoms. Every run is a single point at a structure that r²SCAN relaxed in our DFT code, in a cell that a learned potential had quenched. A defect's structure is a minimum from a search about one site. It needn't be the lowest there, nor its charge the stable one. The cell has one defect for about 100 O, and a uniform background cancels any charge. Its O are matched to the perfect film's by the least movement, which also names any vacant site, and a distance from the defect is from the nearest of that site and its H. r²SCAN and LAK are meta-GGAs, and HSE06 is a screened hybrid. A shift is a core electron's binding energy, as XPS sees it, less its element's mean in the perfect cell. An initial-state shift has no hole, and is that of the depth of r²SCAN's 1s level, for the metals too. A shift with the hole comes from the cost in total energy of taking an electron from one atom's O 1s, In 3d, Ga 2p or Zn 2p shell and out of the cell, while the valence electrons relax, without spin, and the atoms and the other core electrons are held. That cost less the 1s level's depth is set against its mean over eight O, or two atoms of that metal, drawn at random from the perfect cell, and the difference is added to the initial-state shift. A defect's cell is aligned with the perfect one on the levels of the half of the atoms that lie furthest from the defect. The atoms described are any hydroxyl's O, the nearest metal to any H on metal and, where electrons are trapped, the nearby metal or pair of metals whose spheres gain most s electrons in r²SCAN. Beside an H, those must also match the metals that hold the electrons in our DFT code. If that leaves no O or no metal, the most changed one is added, which is that within 4 Å whose 1s level the defect moves most, up or down. In, Ga and Zn count as bonded to O within 2.65, 2.35 and 2.5 Å, and to H within 2.45, 2.2 and 2.25, and H to O within 1.3. An initial-state shift can have the wrong sign beside a defect: in our first 450 or so defects, r²SCAN's hole added 0.4 to 1.0 eV at a hydroxyl, and took 0.3 to 1.0 eV from a metal with trapped electrons, 0.2 ± 0.1 from a hydride's metal and 0.1 ± 0.2 from an O beside a vacancy. Beside a charged defect that was alone, with no free carriers, the shifts would be roughly 0.2 eV higher for each positive charge and lower for each negative one, which can be 100% of them, and that isn't added. The few drawn atoms leave the zero of the shifts with a hole unsure by about 0.04 eV, or 8% of a shift of 0.5 eV. In five defects' cells, a cutoff of 600 eV or four k-points moved r²SCAN's shifts by at most 0.01 eV, or 2% of their mean size. Between gases, such shifts were within about 5% of those of PySCF with all electrons, though each metal had only two or three gases. No larger cell was tried, and no second code has repeated a film. Against hydroxyls' measured O 1s shifts in eight crystalline hydroxides and oxyhydroxides, r²SCAN's were 14% (0.16 eV) off on average, mostly too small, which passes our bar of 25%. LAK's and HSE06's were 12% off. In amorphous InGaZnO₄, ZnGa₂O₄ and ZnAl₂O₄, seven separations of O 1s from a metal's line, less the same in that metal's own oxide, were 92% (0.23 eV) off in r²SCAN, which misses that bar, though the sources themselves scatter by 0.1 to 0.3 eV. The shifts of metal–metal bonds in GaSe and InSe had the right sign and were 33% too small, but are too few for a test. No shift at a vacancy or a hydride was checked."], "members": [{"member": "cell 2, site 145, In 9 (4 O and 1 H)", "note": "Its form is of a sort that in HSE06 is almost never as stable as charge +1, except in Ga-rich films with no In.", "r²SCAN": 0.19, "LAK": 0.19, "HSE06": 0.2}, {"member": "cell 4, site 103, In 30 (4 O and 1 H)", "note": "Its form is shallow in r²SCAN, and may ionise in a larger cell. Its form lies over another that a wider search found at its site. Its form is of a sort that in HSE06 is almost never as stable as charge +1, except in Ga-rich films with no In.", "r²SCAN": -0.42, "LAK": -0.46, "HSE06": -0.46}, {"member": "cell 5, site 82, In 13 (5 O and 1 H)", "note": "Its form is shallow in r²SCAN, and may ionise in a larger cell. Its form leaves a lasting rearrangement of the film. Its form lies over another that a wider search found at its site. Its form is of a sort that in HSE06 is almost never as stable as charge +1, except in Ga-rich films with no In.", "r²SCAN": -0.08, "LAK": -0.07, "HSE06": -0.11}, {"member": "cell 5, site 82, from a later search, In 1 (5 O and 1 H)", "note": "Its form is shallow in r²SCAN, and may ionise in a larger cell. Its form lies over another that a wider search found at its site. Its form is of a sort that in HSE06 is almost never as stable as charge +1, except in Ga-rich films with no In. Its form relaxes to another structure in HSE06.", "r²SCAN": -0.11, "LAK": -0.11, "HSE06": -0.2}, {"member": "cell 5, site 86, In 2 (5 O and 1 H)", "note": "Its form is of a sort that in HSE06 is almost never as stable as charge +1, except in Ga-rich films with no In.", "r²SCAN": 0.12, "LAK": 0.13, "HSE06": 0.11}, {"member": "cell 6, site 90, In 9 (4 O and 1 H)", "note": "Its form is shallow in r²SCAN, and may ionise in a larger cell. Its form leaves a lasting rearrangement of the film. Its form is of a sort that in HSE06 is almost never as stable as charge +1, except in Ga-rich films with no In.", "r²SCAN": -0.2}, {"note": "Its form is shallow in r²SCAN, and may ionise in a larger cell. Its form lies over another that a wider search found at its site. Its form is of a sort that in HSE06 is almost never as stable as charge +1, except in Ga-rich films with no In.", "r²SCAN": -0.07, "LAK": -0.07, "HSE06": -0.08}, {"note": "Its form is shallow in r²SCAN, and may ionise in a larger cell. Its form lies over another that a wider search found at its site. Its form is of a sort that in HSE06 is almost never as stable as charge +1, except in Ga-rich films with no In. Its form relaxes to another structure in HSE06.", "r²SCAN": -0.09, "LAK": -0.09, "HSE06": -0.11}]}, {"quantity": "the In 3d shift of the nearest metal to an H on metal at charge +1, with the hole, in eV", "methods_and_checks": ["Plane-wave PAW DFT in VASP 6.6.1, with the potentials In_d, Ga_d_GW, Zn, O and H, at 450 eV, in a periodic amorphous cell of about 72 metal atoms, made self-consistent at the one k-point (¼, ¼, ¼). Each run begins with a rough one in PBEsol, which in a charged cell gives a BRMIX warning, as it starts from neutral atoms. Every run is a single point at a structure that r²SCAN relaxed in our DFT code, in a cell that a learned potential had quenched. A defect's structure is a minimum from a search about one site. It needn't be the lowest there, nor its charge the stable one. The cell has one defect for about 100 O, and a uniform background cancels any charge. Its O are matched to the perfect film's by the least movement, which also names any vacant site, and a distance from the defect is from the nearest of that site and its H. r²SCAN and LAK are meta-GGAs, and HSE06 is a screened hybrid. A shift is a core electron's binding energy, as XPS sees it, less its element's mean in the perfect cell. An initial-state shift has no hole, and is that of the depth of r²SCAN's 1s level, for the metals too. A shift with the hole comes from the cost in total energy of taking an electron from one atom's O 1s, In 3d, Ga 2p or Zn 2p shell and out of the cell, while the valence electrons relax, without spin, and the atoms and the other core electrons are held. That cost less the 1s level's depth is set against its mean over eight O, or two atoms of that metal, drawn at random from the perfect cell, and the difference is added to the initial-state shift. A defect's cell is aligned with the perfect one on the levels of the half of the atoms that lie furthest from the defect. The atoms described are any hydroxyl's O, the nearest metal to any H on metal and, where electrons are trapped, the nearby metal or pair of metals whose spheres gain most s electrons in r²SCAN. Beside an H, those must also match the metals that hold the electrons in our DFT code. If that leaves no O or no metal, the most changed one is added, which is that within 4 Å whose 1s level the defect moves most, up or down. In, Ga and Zn count as bonded to O within 2.65, 2.35 and 2.5 Å, and to H within 2.45, 2.2 and 2.25, and H to O within 1.3. An initial-state shift can have the wrong sign beside a defect: in our first 450 or so defects, r²SCAN's hole added 0.4 to 1.0 eV at a hydroxyl, and took 0.3 to 1.0 eV from a metal with trapped electrons, 0.2 ± 0.1 from a hydride's metal and 0.1 ± 0.2 from an O beside a vacancy. Beside a charged defect that was alone, with no free carriers, the shifts would be roughly 0.2 eV higher for each positive charge and lower for each negative one, which can be 100% of them, and that isn't added. The few drawn atoms leave the zero of the shifts with a hole unsure by about 0.04 eV, or 8% of a shift of 0.5 eV. In five defects' cells, a cutoff of 600 eV or four k-points moved r²SCAN's shifts by at most 0.01 eV, or 2% of their mean size. Between gases, such shifts were within about 5% of those of PySCF with all electrons, though each metal had only two or three gases. No larger cell was tried, and no second code has repeated a film. Against hydroxyls' measured O 1s shifts in eight crystalline hydroxides and oxyhydroxides, r²SCAN's were 14% (0.16 eV) off on average, mostly too small, which passes our bar of 25%. LAK's and HSE06's were 12% off. In amorphous InGaZnO₄, ZnGa₂O₄ and ZnAl₂O₄, seven separations of O 1s from a metal's line, less the same in that metal's own oxide, were 92% (0.23 eV) off in r²SCAN, which misses that bar, though the sources themselves scatter by 0.1 to 0.3 eV. The shifts of metal–metal bonds in GaSe and InSe had the right sign and were 33% too small, but are too few for a test. No shift at a vacancy or a hydride was checked."], "members": [{"member": "cell 2, site 145, In 9 (4 O and 1 H)", "LAK": 0.13, "HSE06": 0.16}, {"member": "cell 3, site 82, In 26 (5 O and 1 H)", "r²SCAN": 0.31, "LAK": 0.32, "HSE06": 0.35}, {"member": "cell 4, site 73, In 24 (4 O and 1 H)", "r²SCAN": 0.03, "LAK": 0.03, "HSE06": 0.04}, {"member": "cell 5, site 79, In 8 (4 O and 1 H)", "HSE06": 0.2}, {"member": "cell 5, site 82, In 13 (5 O and 1 H)", "note": "Its form lies over another that a wider search found at its site.", "HSE06": -0.2}, {"member": "cell 5, site 86, In 10 (4 O and 1 H)", "note": "Its form leaves a lasting rearrangement of the film. Its form relaxes to another structure in HSE06.", "r²SCAN": 0.13, "LAK": 0.11, "HSE06": 0.12}, {"member": "cell 6, site 90, In 9 (4 O and 1 H)", "r²SCAN": -0.08, "LAK": -0.11, "HSE06": -0.07}, {"member": "cell 7, site 103, In 27 (5 O and 1 H)", "r²SCAN": 0.27, "LAK": 0.29, "HSE06": 0.26}, {"member": "cell 7, site 147, In 23 (4 O and 1 H)", "r²SCAN": 0.45, "LAK": 0.46, "HSE06": 0.48}]}, {"quantity": "the Ga 2p shift of the nearest metal to an H on metal at charge +1, with the hole, in eV", "methods_and_checks": ["Plane-wave PAW DFT in VASP 6.6.1, with the potentials In_d, Ga_d_GW, Zn, O and H, at 450 eV, in a periodic amorphous cell of about 72 metal atoms, made self-consistent at the one k-point (¼, ¼, ¼). Each run begins with a rough one in PBEsol, which in a charged cell gives a BRMIX warning, as it starts from neutral atoms. Every run is a single point at a structure that r²SCAN relaxed in our DFT code, in a cell that a learned potential had quenched. A defect's structure is a minimum from a search about one site. It needn't be the lowest there, nor its charge the stable one. The cell has one defect for about 100 O, and a uniform background cancels any charge. Its O are matched to the perfect film's by the least movement, which also names any vacant site, and a distance from the defect is from the nearest of that site and its H. r²SCAN and LAK are meta-GGAs, and HSE06 is a screened hybrid. A shift is a core electron's binding energy, as XPS sees it, less its element's mean in the perfect cell. An initial-state shift has no hole, and is that of the depth of r²SCAN's 1s level, for the metals too. A shift with the hole comes from the cost in total energy of taking an electron from one atom's O 1s, In 3d, Ga 2p or Zn 2p shell and out of the cell, while the valence electrons relax, without spin, and the atoms and the other core electrons are held. That cost less the 1s level's depth is set against its mean over eight O, or two atoms of that metal, drawn at random from the perfect cell, and the difference is added to the initial-state shift. A defect's cell is aligned with the perfect one on the levels of the half of the atoms that lie furthest from the defect. The atoms described are any hydroxyl's O, the nearest metal to any H on metal and, where electrons are trapped, the nearby metal or pair of metals whose spheres gain most s electrons in r²SCAN. Beside an H, those must also match the metals that hold the electrons in our DFT code. If that leaves no O or no metal, the most changed one is added, which is that within 4 Å whose 1s level the defect moves most, up or down. In, Ga and Zn count as bonded to O within 2.65, 2.35 and 2.5 Å, and to H within 2.45, 2.2 and 2.25, and H to O within 1.3. An initial-state shift can have the wrong sign beside a defect: in our first 450 or so defects, r²SCAN's hole added 0.4 to 1.0 eV at a hydroxyl, and took 0.3 to 1.0 eV from a metal with trapped electrons, 0.2 ± 0.1 from a hydride's metal and 0.1 ± 0.2 from an O beside a vacancy. Beside a charged defect that was alone, with no free carriers, the shifts would be roughly 0.2 eV higher for each positive charge and lower for each negative one, which can be 100% of them, and that isn't added. The few drawn atoms leave the zero of the shifts with a hole unsure by about 0.04 eV, or 8% of a shift of 0.5 eV. In five defects' cells, a cutoff of 600 eV or four k-points moved r²SCAN's shifts by at most 0.01 eV, or 2% of their mean size. Between gases, such shifts were within about 5% of those of PySCF with all electrons, though each metal had only two or three gases. No larger cell was tried, and no second code has repeated a film. Against hydroxyls' measured O 1s shifts in eight crystalline hydroxides and oxyhydroxides, r²SCAN's were 14% (0.16 eV) off on average, mostly too small, which passes our bar of 25%. LAK's and HSE06's were 12% off. In amorphous InGaZnO₄, ZnGa₂O₄ and ZnAl₂O₄, seven separations of O 1s from a metal's line, less the same in that metal's own oxide, were 92% (0.23 eV) off in r²SCAN, which misses that bar, though the sources themselves scatter by 0.1 to 0.3 eV. The shifts of metal–metal bonds in GaSe and InSe had the right sign and were 33% too small, but are too few for a test. No shift at a vacancy or a hydride was checked."], "members": [{"member": "cell 3, site 135, Ga 45 (3 O and 1 H)", "r²SCAN": 0.47, "LAK": 0.48, "HSE06": 0.49}, {"member": "cell 4, site 139, Ga 42 (3 O and 1 H)", "note": "Its form leaves a lasting rearrangement of the film.", "r²SCAN": 0.3, "LAK": 0.28, "HSE06": 0.31}, {"r²SCAN": 0.0, "LAK": 0.03, "HSE06": -0.03}], "agreement": {"margin": 0.05, "all methods": {"on_each_member's_sign": {"agree": 2, "disagree": 0, "too_close_to_tell": 1}, "on_each_pair's_order": {"agree": 3, "disagree": 0}}, "LAK against r²SCAN": {"on_each_member's_sign": {"agree": 2, "disagree": 0, "too_close_to_tell": 1}, "on_each_pair's_order": {"agree": 3, "disagree": 0}, "mean_difference": 0.00667, "mean_absolute_difference_as_percent_of_the_mean_size": 7.8, "mean_absolute_difference_in_changes_between_members_as_percent_of_their_mean_size": 10.6}, "HSE06 against r²SCAN": {"on_each_member's_sign": {"agree": 2, "disagree": 0, "too_close_to_tell": 1}, "on_each_pair's_order": {"agree": 3, "disagree": 0}, "mean_difference": 0.0, "mean_absolute_difference_as_percent_of_the_mean_size": 7.8, "mean_absolute_difference_in_changes_between_members_as_percent_of_their_mean_size": 10.6}}}]}